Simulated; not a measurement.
{"material": "Ti in Ni at 900 K", "family": "solutes at the grain boundaries of a chip's metals", "design": {"metal": "Ni", "solute": "Ti", "kelvin": 900}, "subject": "A solute's segregation to high-angle grain boundaries of a metal", "method": "The DFT code: r²SCAN with PAW at 420 eV and Gaussian smearing of 0.2 eV, extrapolated to none, with spin where the host is Ni, and a starting spin on solutes that may keep one. One solute lies in a cube of 108 atoms, or at one of three high-angle boundaries in a periodic bicrystal of 88 to 100. The learned potential PET-OMat (or PET-MAD, for O and F in Ni) picks up to four sites at each, and DFT relaxes them. The boundaries' widths, the harmonic vibrations and the thermal expansion come from such a potential. White and Coghlan's isotherm combines the sites. Each energy is corrected, from DFT's stress, for the strain that the cell would release if the grain could swell or the boundary widen. The boundary's stiffness is the potential's.", "check_against_measurements": {"summary": "Fourteen pairs, eleven in Cu or Ni and one each in Al, Pt and Nb, were compared with tracer diffusion, Auger spectra, microanalysis and boundary energies (among them Divinski and co-workers' on Ag, Bi, Ge and Ni in Cu), whose methods can differ by 0.3 eV, and by 0.9 for Fe in Cu. The change between two solutes, which was tested only in Cu and Ni, was 0.28 eV off, against 0.46 for predicting no change (in Cu alone, 0.27 against 0.34), with 17 of 18 large changes in the right direction, and our values were on average 0.2 eV too strong, and up to 0.5, or 0.7 for Co in Nb, a metal that isn't offered because one of our boundaries in it is unsound. The measured values were about 0.6 of ours, so the error grows with the strength, and none stronger than −1.1 eV was checked outside Fe. In Fe, which isn't offered, ten pairs did worse than predicting no change (0.55 against 0.35). Six more pairs, whose measurements are probably only bounds, came out 0.2 to 0.7 eV stronger than those, and nothing checks a solute in Ag, the deepest site or the added volume. The clean boundaries' energies, which the reports print, failed a check against hot metals (0.92 J/m² in Cu, against 0.63).", "properties": {"free energy of segregation to the boundaries": {"bar": "missed, with an error in a change of 0.28 eV on the fourteen pairs that we picked after seeing the measurements and before calculating, which is just at the bar and beats the 0.46 of predicting no change, and of 0.47 eV, with 12 of 18 large changes in the right direction, under the rules as first written, where predicting no change gives 0.39", "least_change_taken_as_resolved": "0.55 eV"}}, "failed": {"a clean boundary's energy": "an error in a change of 0.60 in the logarithm, against a bar of 0.30 and 0.50 for predicting no change"}}, "limits": "Three ordered boundaries stand for a polycrystal's. The sites fill independently, so solutes neither attract nor repel one another, beyond their own images 7 to 10 Å away. Whether the solute would dissolve or precipitate isn't tested. A site is set aside if the boundary rebuilds around it and stays so without the solute. In the small cell one grain can slide about 1 Å towards a solute. Such sites are kept, and their number is rough. A solute with no preference comes out near −0.05 eV, since the sites that are counted can make several monolayers. A solute with spin starts from one state in each cell, and no lower one is sought. In test cells of non-magnetic metals, of which only Cu's had a grain boundary, other starts lowered none by more than 0.13 eV, except Co in Au (0.7 eV).", "values": [{"property": "volume that one dissolved atom adds", "value": 3.915, "unit": "Å³"}, {"property": "free energy of segregation to the boundaries", "value": -0.399, "unit": "eV"}, {"property": "segregation energy at the deepest site that was calculated", "value": -0.504, "unit": "eV"}], "free_energy_of_segregation_eV_by_kelvin": {"400": -0.414, "500": -0.408, "600": -0.404, "700": -0.401, "800": -0.4, "900": -0.399}, "report": "Ni is fcc here, with a = 3.478 Å and a bulk modulus of 220 GPa, and is ferromagnetic, with 0.80 µB an atom.\nIn the grain, Ti (in place of one Ni, 12 neighbours at 2.49 Å and the next at 3.47, -0.3 µB) changes the volume by +3.92 Å³, or +37% of one Ni atom's. The learned potential PET-OMat relaxed that cell, and r²SCAN relaxed it further.\nThe energy to move one Ti from the grain to each site, without vibrations, so that a negative one attracts it. The learned potential PET-OMat picked and first relaxed these sites, and r²SCAN in the DFT code relaxed them further wherever its forces asked for that. A site's number names a place in that clean boundary, and is the same for every solute in this metal. Its count can take in other sites that are nearly alike.\n  Σ5(210) tilt, clean 1.42 J/m² at 0 K:\n    -0.44 eV, counted as 14.8 sites/nm² (in place of one Ni, 0.4 Å from site 2, 15 neighbours at 2.41–3.19 Å and the next at 3.48, -0.3 µB)\n    -0.40 eV, counted as 7.4 sites/nm² (in place of one Ni, 0.0 Å from site 3, 12 neighbours at 2.57–2.67 Å and the next at 3.40, -0.5 µB)\n    -0.11 eV, counted as 14.8 sites/nm² (in place of one Ni, 0.2 Å from site 1, with like sites only 2.18 Å apart, 10 neighbours at 2.16–2.69 Å and the next at 3.26, -0.3 µB)\n  Σ9(221) tilt, clean 1.30 J/m² at 0 K:\n    -0.50 eV, counted as 11.0 sites/nm² (in place of one Ni, 0.3 Å from site 2, with like sites only 2.46 Å apart, 11 neighbours at 2.27–2.73 Å and the next at 3.11, -0.3 µB)\n    -0.26 eV, counted as 11.0 sites/nm² (in place of one Ni, 0.1 Å from site 6, with like sites only 2.45 Å apart, 12 neighbours at 2.46–2.57 Å and the next at 3.38, -0.3 µB)\n    -0.22 eV, counted as 11.0 sites/nm² (in place of one Ni, 0.2 Å from site 4, with like sites only 2.46 Å apart, 11 neighbours at 2.42–2.64 Å and the next at 3.22, -0.3 µB)\n  Σ5(100) twist, clean 1.24 J/m² at 0 K:\n    -0.40 eV, counted as 6.6 sites/nm² (in place of one Ni, 0.0 Å from site 2, 12 neighbours at 2.56–2.59 Å and the next at 3.39, -0.4 µB)\n    -0.30 eV, counted as 26.4 sites/nm² (in place of one Ni, 0.2 Å from site 1, with like sites only 2.27 Å apart, 11 neighbours at 2.25–2.87 Å and the next at 3.23, -0.3 µB)\n    -0.17 eV, counted as 26.4 sites/nm² (in place of one Ni, 0.1 Å from site 3, with like sites only 2.43 Å apart, 12 neighbours at 2.43–2.57 Å and the next at 3.41, -0.3 µB)\n    Sites set aside, since the metal stayed rebuilt in the potential once the solute was gone: 1.\nTo the three boundaries together, at 900 K and a quarter of a monolayer, the free energy of segregation is -0.40 eV. It would be -0.43 without the vibrations and thermal expansion, which are the learned potential's, on the structures that it relaxed.", "cells": [{"cell": "clean grain", "dft_version": "0.2.0", "k_mesh": [6, 6, 6], "energy_eV": -631290.782181443, "stress_GPa": [[-0.0694, 0.0, 0.0], [0.0, -0.0694, -0.0], [0.0, -0.0, -0.0694]], "total_site_moment_bohr_magnetons": 86.29, "start_made_by": "the ideal lattice", "start_angstrom": {"symbols": ["Ni", "Ni", "Ni", "Ni", "Ni", "Ni", "Ni", "Ni", "Ni", "Ni", "Ni", "Ni", "Ni", "Ni", "Ni", "Ni", "Ni", "Ni", "Ni", "Ni", "Ni", "Ni", "Ni", "Ni", "Ni", "Ni", "Ni", "Ni", "Ni", "Ni", "Ni", "Ni", "Ni", "Ni", "Ni", "Ni", "Ni", "Ni", "Ni", "Ni", "Ni", "Ni", "Ni", "Ni", "Ni", "Ni", "Ni", "Ni", "Ni", "Ni", "Ni", "Ni", "Ni", "Ni", "Ni", "Ni", "Ni", "Ni", "Ni", "Ni", "Ni", "Ni", "Ni", "Ni", "Ni", "Ni", "Ni", "Ni", "Ni", "Ni", "Ni", "Ni", "Ni", "Ni", "Ni", "Ni", "Ni", "Ni", "Ni", "Ni", "Ni", "Ni", "Ni", "Ni", "Ni", "Ni", "Ni", "Ni", "Ni", "Ni", "Ni", "Ni", "Ni", "Ni", "Ni", "Ni", "Ni", "Ni", "Ni", "Ni", "Ni", "Ni", "Ni", "Ni", "Ni", "Ni", "Ni", "Ni"], "cell": [[10.4352, 0.0, 0.0], [0.0, 10.4352, 0.0], [0.0, 0.0, 10.4352]], "positions": [[0.0, 0.0, 0.0], [0.0, 1.7392, 1.7392], [1.7392, 0.0, 1.7392], [1.7392, 1.7392, 0.0], [0.0, 0.0, 3.4784], [0.0, 1.7392, 5.2176], [1.7392, 0.0, 5.2176], [1.7392, 1.7392, 3.4784], [0.0, 0.0, 6.9568], [0.0, 1.7392, 8.696], [1.7392, 0.0, 8.696], [1.7392, 1.7392, 6.9568], [0.0, 3.4784, 0.0], [0.0, 5.2176, 1.7392], [1.7392, 3.4784, 1.7392], [1.7392, 5.2176, 0.0], [0.0, 3.4784, 3.4784], [0.0, 5.2176, 5.2176], [1.7392, 3.4784, 5.2176], [1.7392, 5.2176, 3.4784], [0.0, 3.4784, 6.9568], [0.0, 5.2176, 8.696], [1.7392, 3.4784, 8.696], [1.7392, 5.2176, 6.9568], [0.0, 6.9568, 0.0], [0.0, 8.696, 1.7392], [1.7392, 6.9568, 1.7392], [1.7392, 8.696, 0.0], [0.0, 6.9568, 3.4784], [0.0, 8.696, 5.2176], [1.7392, 6.9568, 5.2176], [1.7392, 8.696, 3.4784], [0.0, 6.9568, 6.9568], [0.0, 8.696, 8.696], [1.7392, 6.9568, 8.696], [1.7392, 8.696, 6.9568], [3.4784, 0.0, 0.0], [3.4784, 1.7392, 1.7392], [5.2176, 0.0, 1.7392], [5.2176, 1.7392, 0.0], [3.4784, 0.0, 3.4784], [3.4784, 1.7392, 5.2176], [5.2176, 0.0, 5.2176], [5.2176, 1.7392, 3.4784], [3.4784, 0.0, 6.9568], [3.4784, 1.7392, 8.696], [5.2176, 0.0, 8.696], [5.2176, 1.7392, 6.9568], [3.4784, 3.4784, 0.0], [3.4784, 5.2176, 1.7392], [5.2176, 3.4784, 1.7392], [5.2176, 5.2176, 0.0], [3.4784, 3.4784, 3.4784], [3.4784, 5.2176, 5.2176], [5.2176, 3.4784, 5.2176], [5.2176, 5.2176, 3.4784], [3.4784, 3.4784, 6.9568], [3.4784, 5.2176, 8.696], [5.2176, 3.4784, 8.696], [5.2176, 5.2176, 6.9568], [3.4784, 6.9568, 0.0], [3.4784, 8.696, 1.7392], [5.2176, 6.9568, 1.7392], [5.2176, 8.696, 0.0], [3.4784, 6.9568, 3.4784], [3.4784, 8.696, 5.2176], [5.2176, 6.9568, 5.2176], [5.2176, 8.696, 3.4784], [3.4784, 6.9568, 6.9568], [3.4784, 8.696, 8.696], [5.2176, 6.9568, 8.696], [5.2176, 8.696, 6.9568], [6.9568, 0.0, 0.0], [6.9568, 1.7392, 1.7392], [8.696, 0.0, 1.7392], [8.696, 1.7392, 0.0], [6.9568, 0.0, 3.4784], [6.9568, 1.7392, 5.2176], [8.696, 0.0, 5.2176], [8.696, 1.7392, 3.4784], [6.9568, 0.0, 6.9568], [6.9568, 1.7392, 8.696], [8.696, 0.0, 8.696], [8.696, 1.7392, 6.9568], [6.9568, 3.4784, 0.0], [6.9568, 5.2176, 1.7392], [8.696, 3.4784, 1.7392], [8.696, 5.2176, 0.0], [6.9568, 3.4784, 3.4784], [6.9568, 5.2176, 5.2176], [8.696, 3.4784, 5.2176], [8.696, 5.2176, 3.4784], [6.9568, 3.4784, 6.9568], [6.9568, 5.2176, 8.696], [8.696, 3.4784, 8.696], [8.696, 5.2176, 6.9568], [6.9568, 6.9568, 0.0], [6.9568, 8.696, 1.7392], [8.696, 6.9568, 1.7392], [8.696, 8.696, 0.0], [6.9568, 6.9568, 3.4784], [6.9568, 8.696, 5.2176], [8.696, 6.9568, 5.2176], [8.696, 8.696, 3.4784], [6.9568, 6.9568, 6.9568], [6.9568, 8.696, 8.696], [8.696, 6.9568, 8.696], [8.696, 8.696, 6.9568]]}, "relaxed_by_dft_angstrom": {"symbols": ["Ni", "Ni", "Ni", "Ni", "Ni", "Ni", "Ni", "Ni", "Ni", "Ni", "Ni", "Ni", "Ni", "Ni", "Ni", "Ni", "Ni", "Ni", "Ni", "Ni", "Ni", "Ni", "Ni", "Ni", "Ni", "Ni", "Ni", "Ni", "Ni", "Ni", "Ni", "Ni", "Ni", "Ni", "Ni", "Ni", "Ni", "Ni", "Ni", "Ni", "Ni", "Ni", "Ni", "Ni", "Ni", "Ni", "Ni", "Ni", "Ni", "Ni", "Ni", "Ni", "Ni", "Ni", "Ni", "Ni", "Ni", "Ni", "Ni", "Ni", "Ni", "Ni", "Ni", "Ni", "Ni", "Ni", "Ni", "Ni", "Ni", "Ni", "Ni", "Ni", "Ni", "Ni", "Ni", "Ni", "Ni", "Ni", "Ni", "Ni", "Ni", "Ni", "Ni", "Ni", "Ni", "Ni", "Ni", "Ni", "Ni", "Ni", "Ni", "Ni", "Ni", "Ni", "Ni", "Ni", "Ni", "Ni", "Ni", "Ni", "Ni", "Ni", "Ni", "Ni", "Ni", "Ni", "Ni", "Ni"], "cell": [[10.4352, 0.0, 0.0], [0.0, 10.4352, 0.0], [0.0, 0.0, 10.4352]], "positions": [[-0.0, -0.0, -0.0], [-0.0, 1.7392, 1.7392], [1.7392, -0.0, 1.7392], [1.7392, 1.7392, -0.0], [-0.0, -0.0, 3.4784], [-0.0, 1.7392, 5.2176], [1.7392, -0.0, 5.2176], [1.7392, 1.7392, 3.4784], [-0.0, -0.0, 6.9568], [-0.0, 1.7392, 8.696], [1.7392, -0.0, 8.696], [1.7392, 1.7392, 6.9568], [-0.0, 3.4784, -0.0], [-0.0, 5.2176, 1.7392], [1.7392, 3.4784, 1.7392], [1.7392, 5.2176, -0.0], [-0.0, 3.4784, 3.4784], [-0.0, 5.2176, 5.2176], [1.7392, 3.4784, 5.2176], [1.7392, 5.2176, 3.4784], [-0.0, 3.4784, 6.9568], [-0.0, 5.2176, 8.696], [1.7392, 3.4784, 8.696], [1.7392, 5.2176, 6.9568], [-0.0, 6.9568, -0.0], [-0.0, 8.696, 1.7392], [1.7392, 6.9568, 1.7392], [1.7392, 8.696, -0.0], [-0.0, 6.9568, 3.4784], [-0.0, 8.696, 5.2176], [1.7392, 6.9568, 5.2176], [1.7392, 8.696, 3.4784], [-0.0, 6.9568, 6.9568], [-0.0, 8.696, 8.696], [1.7392, 6.9568, 8.696], [1.7392, 8.696, 6.9568], [3.4784, -0.0, -0.0], [3.4784, 1.7392, 1.7392], [5.2176, -0.0, 1.7392], [5.2176, 1.7392, -0.0], [3.4784, -0.0, 3.4784], [3.4784, 1.7392, 5.2176], [5.2176, -0.0, 5.2176], [5.2176, 1.7392, 3.4784], [3.4784, -0.0, 6.9568], [3.4784, 1.7392, 8.696], [5.2176, -0.0, 8.696], [5.2176, 1.7392, 6.9568], [3.4784, 3.4784, -0.0], [3.4784, 5.2176, 1.7392], [5.2176, 3.4784, 1.7392], [5.2176, 5.2176, -0.0], [3.4784, 3.4784, 3.4784], [3.4784, 5.2176, 5.2176], [5.2176, 3.4784, 5.2176], [5.2176, 5.2176, 3.4784], [3.4784, 3.4784, 6.9568], [3.4784, 5.2176, 8.696], [5.2176, 3.4784, 8.696], [5.2176, 5.2176, 6.9568], [3.4784, 6.9568, -0.0], [3.4784, 8.696, 1.7392], [5.2176, 6.9568, 1.7392], [5.2176, 8.696, -0.0], [3.4784, 6.9568, 3.4784], [3.4784, 8.696, 5.2176], [5.2176, 6.9568, 5.2176], [5.2176, 8.696, 3.4784], [3.4784, 6.9568, 6.9568], [3.4784, 8.696, 8.696], [5.2176, 6.9568, 8.696], [5.2176, 8.696, 6.9568], [6.9568, -0.0, -0.0], [6.9568, 1.7392, 1.7392], [8.696, -0.0, 1.7392], [8.696, 1.7392, -0.0], [6.9568, -0.0, 3.4784], [6.9568, 1.7392, 5.2176], [8.696, -0.0, 5.2176], [8.696, 1.7392, 3.4784], [6.9568, -0.0, 6.9568], [6.9568, 1.7392, 8.696], [8.696, -0.0, 8.696], [8.696, 1.7392, 6.9568], [6.9568, 3.4784, -0.0], [6.9568, 5.2176, 1.7392], [8.696, 3.4784, 1.7392], [8.696, 5.2176, -0.0], [6.9568, 3.4784, 3.4784], [6.9568, 5.2176, 5.2176], [8.696, 3.4784, 5.2176], [8.696, 5.2176, 3.4784], [6.9568, 3.4784, 6.9568], [6.9568, 5.2176, 8.696], [8.696, 3.4784, 8.696], [8.696, 5.2176, 6.9568], [6.9568, 6.9568, -0.0], [6.9568, 8.696, 1.7392], [8.696, 6.9568, 1.7392], [8.696, 8.696, -0.0], [6.9568, 6.9568, 3.4784], [6.9568, 8.696, 5.2176], [8.696, 6.9568, 5.2176], [8.696, 8.696, 3.4784], [6.9568, 6.9568, 6.9568], [6.9568, 8.696, 8.696], [8.696, 6.9568, 8.696], [8.696, 8.696, 6.9568]]}}, {"cell": "grain with one Ti", "site": "in place of one Ni, 12 neighbours at 2.49 Å and the next at 3.47, -0.3 µB", "energy_from_the_grain_eV": 0.0, "dft_version": "0.2.0", "k_mesh": [6, 6, 6], "energy_eV": -627951.0198912793, "stress_GPa": [[-0.8281, 0.0, 0.0], [0.0, -0.8281, -0.0], [0.0, -0.0, -0.8281]], "total_site_moment_bohr_magnetons": 83.04, "start_made_by": "relaxation in the learned potential PET-OMat", "start_angstrom": {"symbols": ["Ti", "Ni", "Ni", "Ni", "Ni", "Ni", "Ni", "Ni", "Ni", "Ni", "Ni", "Ni", "Ni", "Ni", "Ni", "Ni", "Ni", "Ni", "Ni", "Ni", "Ni", "Ni", "Ni", "Ni", "Ni", "Ni", "Ni", "Ni", "Ni", "Ni", "Ni", "Ni", "Ni", "Ni", "Ni", "Ni", "Ni", "Ni", "Ni", "Ni", "Ni", "Ni", "Ni", "Ni", "Ni", "Ni", "Ni", "Ni", "Ni", "Ni", "Ni", "Ni", "Ni", "Ni", "Ni", "Ni", "Ni", "Ni", "Ni", "Ni", "Ni", "Ni", "Ni", "Ni", "Ni", "Ni", "Ni", "Ni", "Ni", "Ni", "Ni", "Ni", "Ni", "Ni", "Ni", "Ni", "Ni", "Ni", "Ni", "Ni", "Ni", "Ni", "Ni", "Ni", "Ni", "Ni", "Ni", "Ni", "Ni", "Ni", "Ni", "Ni", "Ni", "Ni", "Ni", "Ni", "Ni", "Ni", "Ni", "Ni", "Ni", "Ni", "Ni", "Ni", "Ni", "Ni", "Ni", "Ni"], "cell": [[10.4352, 0.0, 0.0], [0.0, 10.4352, 0.0], [0.0, 0.0, 10.4352]], "positions": [[0.001142, 0.002503, 0.005775], [0.001142, 1.760392, 1.763664], [1.75903, 0.002503, 1.763664], [1.75903, 1.760392, 0.005775], [0.001142, 0.002503, 3.480402], [0.001142, 1.742294, 5.223375], [1.740933, 0.002503, 5.223375], [1.74327, 1.744632, 3.488213], [0.001142, 0.002503, 6.966348], [0.001142, 1.760392, 8.683086], [1.75903, 0.002503, 8.683086], [1.74327, 1.744632, 6.958537], [0.001142, 3.47713, 0.005775], [0.001142, 5.220103, 1.745566], [1.74327, 3.484941, 1.747904], [1.740933, 5.220103, 0.005775], [0.001142, 3.498326, 3.501598], [0.001142, 5.220103, 5.223375], [1.74511, 3.481769, 5.223375], [1.74511, 5.220103, 3.485041], [0.001142, 3.498326, 6.945152], [0.001142, 5.220103, 8.701184], [1.74327, 3.484941, 8.698846], [1.74511, 5.220103, 6.961709], [0.001142, 6.963076, 0.005775], [0.001142, 8.679814, 1.763664], [1.74327, 6.955265, 1.747904], [1.75903, 8.679814, 0.005775], [0.001142, 6.94188, 3.501598], [0.001142, 8.697912, 5.223375], [1.74511, 6.958437, 5.223375], [1.74327, 8.695574, 3.488213], [0.001142, 6.94188, 6.945152], [0.001142, 8.679814, 8.683086], [1.74327, 6.955265, 8.698846], [1.74327, 8.695574, 6.958537], [3.475769, 0.002503, 0.005775], [3.483579, 1.744632, 1.747904], [5.218742, 0.002503, 1.745566], [5.218742, 1.742294, 0.005775], [3.496965, 0.002503, 3.501598], [3.480407, 1.746471, 5.223375], [5.218742, 0.002503, 5.223375], [5.218742, 1.746471, 3.485041], [3.496965, 0.002503, 6.945152], [3.483579, 1.744632, 8.698846], [5.218742, 0.002503, 8.701184], [5.218742, 1.746471, 6.961709], [3.496965, 3.498326, 0.005775], [3.480407, 5.220103, 1.749743], [5.218742, 3.481769, 1.749743], [5.218742, 5.220103, 0.005775], [3.480201, 3.481563, 3.484835], [3.481487, 5.220103, 5.223375], [5.218742, 3.482849, 5.223375], [5.218742, 5.220103, 3.486121], [3.480201, 3.481563, 6.961916], [3.480407, 5.220103, 8.697007], [5.218742, 3.481769, 8.697007], [5.218742, 5.220103, 6.960629], [3.496965, 6.94188, 0.005775], [3.483579, 8.695574, 1.747904], [5.218742, 6.958437, 1.749743], [5.218742, 8.697912, 0.005775], [3.480201, 6.958644, 3.484835], [3.480407, 8.693735, 5.223375], [5.218742, 6.957357, 5.223375], [5.218742, 8.693735, 3.485041], [3.480201, 6.958644, 6.961916], [3.483579, 8.695574, 8.698846], [5.218742, 6.958437, 8.697007], [5.218742, 8.693735, 6.961709], [6.961714, 0.002503, 0.005775], [6.953904, 1.744632, 1.747904], [8.678453, 0.002503, 1.763664], [8.678453, 1.760392, 0.005775], [6.940518, 0.002503, 3.501598], [6.957076, 1.746471, 5.223375], [8.69655, 0.002503, 5.223375], [8.694213, 1.744632, 3.488213], [6.940518, 0.002503, 6.945152], [6.953904, 1.744632, 8.698846], [8.678453, 0.002503, 8.683086], [8.694213, 1.744632, 6.958537], [6.940518, 3.498326, 0.005775], [6.957076, 5.220103, 1.749743], [8.694213, 3.484941, 1.747904], [8.69655, 5.220103, 0.005775], [6.957282, 3.481563, 3.484835], [6.955996, 5.220103, 5.223375], [8.692373, 3.481769, 5.223375], [8.692373, 5.220103, 3.485041], [6.957282, 3.481563, 6.961916], [6.957076, 5.220103, 8.697007], [8.694213, 3.484941, 8.698846], [8.692373, 5.220103, 6.961709], [6.940518, 6.94188, 0.005775], [6.953904, 8.695574, 1.747904], [8.694213, 6.955265, 1.747904], [8.678453, 8.679814, 0.005775], [6.957282, 6.958644, 3.484835], [6.957076, 8.693735, 5.223375], [8.692373, 6.958437, 5.223375], [8.694213, 8.695574, 3.488213], [6.957282, 6.958644, 6.961916], [6.953904, 8.695574, 8.698846], [8.694213, 6.955265, 8.698846], [8.694213, 8.695574, 6.958537]]}, "relaxed_by_dft_angstrom": {"symbols": ["Ti", "Ni", "Ni", "Ni", "Ni", "Ni", "Ni", "Ni", "Ni", "Ni", "Ni", "Ni", "Ni", "Ni", "Ni", "Ni", "Ni", "Ni", "Ni", "Ni", "Ni", "Ni", "Ni", "Ni", "Ni", "Ni", "Ni", "Ni", "Ni", "Ni", "Ni", "Ni", "Ni", "Ni", "Ni", "Ni", "Ni", "Ni", "Ni", "Ni", "Ni", "Ni", "Ni", "Ni", "Ni", "Ni", "Ni", "Ni", "Ni", "Ni", "Ni", "Ni", "Ni", "Ni", "Ni", "Ni", "Ni", "Ni", "Ni", "Ni", "Ni", "Ni", "Ni", "Ni", "Ni", "Ni", "Ni", "Ni", "Ni", "Ni", "Ni", "Ni", "Ni", "Ni", "Ni", "Ni", "Ni", "Ni", "Ni", "Ni", "Ni", "Ni", "Ni", "Ni", "Ni", "Ni", "Ni", "Ni", "Ni", "Ni", "Ni", "Ni", "Ni", "Ni", "Ni", "Ni", "Ni", "Ni", "Ni", "Ni", "Ni", "Ni", "Ni", "Ni", "Ni", "Ni", "Ni", "Ni"], "cell": [[10.4352, 0.0, 0.0], [0.0, 10.4352, 0.0], [0.0, 0.0, 10.4352]], "positions": [[0.001142, 0.002503, 0.005775], [0.001142, 1.763669, 1.766941], [1.762308, 0.002503, 1.766941], [1.762308, 1.763669, 0.005775], [0.001142, 0.002503, 3.480459], [0.001142, 1.741717, 5.223375], [1.740356, 0.002503, 5.223375], [1.742735, 1.744097, 3.487622], [0.001142, 0.002503, 6.966291], [0.001142, 1.763669, 8.679809], [1.762308, 0.002503, 8.679809], [1.742735, 1.744097, 6.959128], [0.001142, 3.477187, 0.005775], [0.001142, 5.220103, 1.744989], [1.742735, 3.48435, 1.747369], [1.740356, 5.220103, 0.005775], [0.001142, 3.499783, 3.503055], [0.001142, 5.220103, 5.223375], [1.744452, 3.480916, 5.223375], [1.744452, 5.220103, 3.484188], [0.001142, 3.499783, 6.943695], [0.001142, 5.220103, 8.701761], [1.742735, 3.48435, 8.699381], [1.744452, 5.220103, 6.962562], [0.001142, 6.963019, 0.005775], [0.001142, 8.676537, 1.766941], [1.742735, 6.955856, 1.747369], [1.762308, 8.676537, 0.005775], [0.001142, 6.940423, 3.503055], [0.001142, 8.698489, 5.223375], [1.744452, 6.95929, 5.223375], [1.742735, 8.696109, 3.487622], [0.001142, 6.940423, 6.943695], [0.001142, 8.676537, 8.679809], [1.742735, 6.955856, 8.699381], [1.742735, 8.696109, 6.959128], [3.475826, 0.002503, 0.005775], [3.482989, 1.744097, 1.747369], [5.218742, 0.002503, 1.744989], [5.218742, 1.741717, 0.005775], [3.498422, 0.002503, 3.503055], [3.479554, 1.745813, 5.223375], [5.218742, 0.002503, 5.223375], [5.218742, 1.745813, 3.484188], [3.498422, 0.002503, 6.943695], [3.482989, 1.744097, 8.699381], [5.218742, 0.002503, 8.701761], [5.218742, 1.745813, 6.962562], [3.498422, 3.499783, 0.005775], [3.479554, 5.220103, 1.749085], [5.218742, 3.480916, 1.749085], [5.218742, 5.220103, 0.005775], [3.48033, 3.481691, 3.484963], [3.481064, 5.220103, 5.223375], [5.218742, 3.482425, 5.223375], [5.218742, 5.220103, 3.485697], [3.48033, 3.481691, 6.961787], [3.479554, 5.220103, 8.697665], [5.218742, 3.480916, 8.697665], [5.218742, 5.220103, 6.961053], [3.498422, 6.940423, 0.005775], [3.482989, 8.696109, 1.747369], [5.218742, 6.95929, 1.749085], [5.218742, 8.698489, 0.005775], [3.48033, 6.958515, 3.484963], [3.479554, 8.694393, 5.223375], [5.218742, 6.957781, 5.223375], [5.218742, 8.694393, 3.484188], [3.48033, 6.958515, 6.961787], [3.482989, 8.696109, 8.699381], [5.218742, 6.95929, 8.697665], [5.218742, 8.694393, 6.962562], [6.961658, 0.002503, 0.005775], [6.954495, 1.744097, 1.747369], [8.675176, 0.002503, 1.766941], [8.675176, 1.763669, 0.005775], [6.939062, 0.002503, 3.503055], [6.957929, 1.745813, 5.223375], [8.697127, 0.002503, 5.223375], [8.694748, 1.744097, 3.487622], [6.939062, 0.002503, 6.943695], [6.954495, 1.744097, 8.699381], [8.675176, 0.002503, 8.679809], [8.694748, 1.744097, 6.959128], [6.939062, 3.499783, 0.005775], [6.957929, 5.220103, 1.749085], [8.694748, 3.48435, 1.747369], [8.697127, 5.220103, 0.005775], [6.957154, 3.481691, 3.484963], [6.95642, 5.220103, 5.223375], [8.693031, 3.480916, 5.223375], [8.693031, 5.220103, 3.484188], [6.957154, 3.481691, 6.961787], [6.957929, 5.220103, 8.697665], [8.694748, 3.48435, 8.699381], [8.693031, 5.220103, 6.962562], [6.939062, 6.940423, 0.005775], [6.954495, 8.696109, 1.747369], [8.694748, 6.955856, 1.747369], [8.675176, 8.676537, 0.005775], [6.957154, 6.958515, 3.484963], [6.957929, 8.694393, 5.223375], [8.693031, 6.95929, 5.223375], [8.694748, 8.696109, 3.487622], [6.957154, 6.958515, 6.961787], [6.954495, 8.696109, 8.699381], [8.694748, 6.955856, 8.699381], [8.694748, 8.696109, 6.959128]]}}, {"cell": "clean Σ5(210) tilt boundary", "dft_version": "0.2.0", "k_mesh": [5, 4, 2], "energy_eV": -514375.4687607335, "stress_GPa": [[2.1371, 0.0001, -0.1348], [0.0001, 3.2277, -0.0637], [-0.1348, -0.0637, -0.5934]], "total_site_moment_bohr_magnetons": 72.12, "start_made_by": "relaxation in the learned potential PET-OMat", "start_angstrom": {"symbols": ["Ni", "Ni", "Ni", "Ni", "Ni", "Ni", "Ni", "Ni", "Ni", "Ni", "Ni", "Ni", "Ni", "Ni", "Ni", "Ni", "Ni", "Ni", "Ni", "Ni", "Ni", "Ni", "Ni", "Ni", "Ni", "Ni", "Ni", "Ni", "Ni", "Ni", "Ni", "Ni", "Ni", "Ni", "Ni", "Ni", "Ni", "Ni", "Ni", "Ni", "Ni", "Ni", "Ni", "Ni", "Ni", "Ni", "Ni", "Ni", "Ni", "Ni", "Ni", "Ni", "Ni", "Ni", "Ni", "Ni", "Ni", "Ni", "Ni", "Ni", "Ni", "Ni", "Ni", "Ni", "Ni", "Ni", "Ni", "Ni", "Ni", "Ni", "Ni", "Ni", "Ni", "Ni", "Ni", "Ni", "Ni", "Ni", "Ni", "Ni", "Ni", "Ni", "Ni", "Ni", "Ni", "Ni", "Ni", "Ni"], "cell": [[6.9568, 0.0, 0.0], [0.0, 7.777939, -0.0], [-0.028987, 1.490772, 17.769768]], "positions": [[1.725689, 1.976491, 14.00694], [3.465594, 3.524766, 14.529342], [1.725414, 5.067471, 15.390601], [1.724205, 2.766764, 16.230009], [3.46329, 4.294978, 16.908952], [6.940482, 1.99427, 17.748361], [1.750888, 2.046204, 0.839851], [3.490792, 3.594479, 1.362253], [3.485547, 1.214253, 2.464736], [1.741833, 2.018969, 4.109696], [1.741341, 7.460923, 3.548519], [6.948535, 8.245686, 12.904457], [1.735941, 1.999016, 11.820674], [3.474649, 3.552001, 11.259497], [3.475516, 1.204352, 10.425096], [1.737266, 2.798121, 9.601908], [1.737673, 8.230225, 8.861344], [3.477462, 2.002513, 8.084547], [1.73902, 3.568457, 7.284646], [1.739609, 1.229714, 6.507849], [3.479215, 2.772849, 5.767285], [3.480165, 0.477648, 4.944097], [3.464889, 5.86546, 14.00694], [5.204794, 7.413736, 14.529342], [3.464614, 8.956441, 15.390601], [3.463405, 6.655733, 16.230009], [5.20249, 8.183947, 16.908952], [1.722882, 5.88324, 17.748361], [3.490088, 5.935173, 0.839851], [5.229992, 7.483448, 1.362253], [5.224747, 5.103223, 2.464736], [3.481033, 5.907939, 4.109696], [3.480541, 3.571954, 3.548519], [1.730935, 4.356716, 12.904457], [3.475141, 5.887986, 11.820674], [5.213849, 7.44097, 11.259497], [5.214716, 5.093322, 10.425096], [3.476466, 6.68709, 9.601908], [3.476873, 4.341256, 8.861344], [5.216662, 5.891482, 8.084547], [3.47822, 7.457426, 7.284646], [3.478809, 5.118683, 6.507849], [5.218415, 6.661819, 5.767285], [5.219365, 4.366617, 4.944097], [5.204089, 1.976491, 14.00694], [6.943994, 3.524766, 14.529342], [5.203814, 5.067471, 15.390601], [5.202605, 2.766764, 16.230009], [6.94169, 4.294978, 16.908952], [3.462082, 1.99427, 17.748361], [5.229288, 2.046204, 0.839851], [6.969192, 3.594479, 1.362253], [6.963947, 1.214253, 2.464736], [5.220233, 2.018969, 4.109696], [5.219741, 7.460923, 3.548519], [3.470135, 8.245686, 12.904457], [5.214341, 1.999016, 11.820674], [6.953049, 3.552001, 11.259497], [6.953916, 1.204352, 10.425096], [5.215666, 2.798121, 9.601908], [5.216073, 8.230225, 8.861344], [6.955862, 2.002513, 8.084547], [5.21742, 3.568457, 7.284646], [5.218009, 1.229714, 6.507849], [6.957615, 2.772849, 5.767285], [6.958565, 0.477648, 4.944097], [6.943289, 5.86546, 14.00694], [1.726394, 7.413736, 14.529342], [6.943014, 8.956441, 15.390601], [6.941805, 6.655733, 16.230009], [1.72409, 8.183947, 16.908952], [5.201282, 5.88324, 17.748361], [6.968488, 5.935173, 0.839851], [1.751592, 7.483448, 1.362253], [1.746347, 5.103223, 2.464736], [6.959433, 5.907939, 4.109696], [6.958941, 3.571954, 3.548519], [5.209335, 4.356716, 12.904457], [6.953541, 5.887986, 11.820674], [1.735449, 7.44097, 11.259497], [1.736316, 5.093322, 10.425096], [6.954866, 6.68709, 9.601908], [6.955273, 4.341256, 8.861344], [1.738262, 5.891482, 8.084547], [6.95662, 7.457426, 7.284646], [6.957209, 5.118683, 6.507849], [1.740015, 6.661819, 5.767285], [1.740965, 4.366617, 4.944097]]}, "relaxed_by_dft_angstrom": {"symbols": ["Ni", "Ni", "Ni", "Ni", "Ni", "Ni", "Ni", "Ni", "Ni", "Ni", "Ni", "Ni", "Ni", "Ni", "Ni", "Ni", "Ni", "Ni", "Ni", "Ni", "Ni", "Ni", "Ni", "Ni", "Ni", "Ni", "Ni", "Ni", "Ni", "Ni", "Ni", "Ni", "Ni", "Ni", "Ni", "Ni", "Ni", "Ni", "Ni", "Ni", "Ni", "Ni", "Ni", "Ni", "Ni", "Ni", "Ni", "Ni", "Ni", "Ni", "Ni", "Ni", "Ni", "Ni", "Ni", "Ni", "Ni", "Ni", "Ni", "Ni", "Ni", "Ni", "Ni", "Ni", "Ni", "Ni", "Ni", "Ni", "Ni", "Ni", "Ni", "Ni", "Ni", "Ni", "Ni", "Ni", "Ni", "Ni", "Ni", "Ni", "Ni", "Ni", "Ni", "Ni", "Ni", "Ni", "Ni", "Ni"], "cell": [[6.9568, 0.0, 0.0], [0.0, 7.777939, 0.0], [-0.028987, 1.490772, 17.769768]], "positions": [[1.725985, 1.972552, 14.000252], [3.465675, 3.532944, 14.53777], [1.725301, 5.07047, 15.395501], [1.724402, 2.764962, 16.223142], [3.463093, 4.296779, 16.915819], [6.940594, 1.991271, 17.74346], [1.750807, 2.038026, 0.831423], [3.490496, 3.598417, 1.368941], [3.485881, 1.221099, 2.466996], [1.742325, 2.009432, 4.12137], [1.741879, 7.462393, 3.549347], [6.948201, 8.238841, 12.902197], [1.735403, 1.997546, 11.819846], [3.474157, 3.561537, 11.247823], [3.475233, 1.210341, 10.416541], [1.736974, 2.797215, 9.600503], [1.737571, 8.229402, 8.856808], [3.477402, 2.004237, 8.085435], [1.739079, 3.566733, 7.283758], [1.739711, 1.230537, 6.512385], [3.479508, 2.773755, 5.76869], [3.480449, 0.471659, 4.952652], [3.465185, 5.861522, 14.000252], [5.204875, 7.421913, 14.53777], [3.464501, 8.95944, 15.395501], [3.463602, 6.653932, 16.223142], [5.202293, 8.185749, 16.915819], [1.722994, 5.880241, 17.74346], [3.490007, 5.926995, 0.831423], [5.229696, 7.487387, 1.368941], [5.225081, 5.110068, 2.466996], [3.481525, 5.898402, 4.12137], [3.481079, 3.573424, 3.549347], [1.730601, 4.349871, 12.902197], [3.474603, 5.886515, 11.819846], [5.213357, 7.450507, 11.247823], [5.214433, 5.09931, 10.416541], [3.476174, 6.686184, 9.600503], [3.476771, 4.340433, 8.856808], [5.216602, 5.893207, 8.085435], [3.478279, 7.455702, 7.283758], [3.478911, 5.119506, 6.512385], [5.218708, 6.662724, 5.76869], [5.219649, 4.360629, 4.952652], [5.204385, 1.972552, 14.000252], [6.944075, 3.532944, 14.53777], [5.203701, 5.07047, 15.395501], [5.202802, 2.764962, 16.223142], [6.941493, 4.296779, 16.915819], [3.462194, 1.991271, 17.74346], [5.229207, 2.038026, 0.831423], [6.968896, 3.598417, 1.368941], [6.964281, 1.221099, 2.466996], [5.220725, 2.009432, 4.12137], [5.220279, 7.462393, 3.549347], [3.469801, 8.238841, 12.902197], [5.213803, 1.997546, 11.819846], [6.952557, 3.561537, 11.247823], [6.953633, 1.210341, 10.416541], [5.215374, 2.797215, 9.600503], [5.215971, 8.229402, 8.856808], [6.955802, 2.004237, 8.085435], [5.217479, 3.566733, 7.283758], [5.218111, 1.230537, 6.512385], [6.957908, 2.773755, 5.76869], [6.958849, 0.471659, 4.952652], [6.943585, 5.861522, 14.000252], [1.726475, 7.421913, 14.53777], [6.942901, 8.95944, 15.395501], [6.942002, 6.653932, 16.223142], [1.723893, 8.185749, 16.915819], [5.201394, 5.880241, 17.74346], [6.968407, 5.926995, 0.831423], [1.751296, 7.487387, 1.368941], [1.746681, 5.110068, 2.466996], [6.959925, 5.898402, 4.12137], [6.959479, 3.573424, 3.549347], [5.209001, 4.349871, 12.902197], [6.953003, 5.886515, 11.819846], [1.734957, 7.450507, 11.247823], [1.736033, 5.09931, 10.416541], [6.954574, 6.686184, 9.600503], [6.955171, 4.340433, 8.856808], [1.738202, 5.893207, 8.085435], [6.956679, 7.455702, 7.283758], [6.957311, 5.119506, 6.512385], [1.740308, 6.662724, 5.76869], [1.741249, 4.360629, 4.952652]]}}, {"cell": "Σ5(210) tilt boundary with one Ti", "site": "in place of one Ni, 0.4 Å from site 2, 15 neighbours at 2.41–3.19 Å and the next at 3.48, -0.3 µB", "energy_from_the_grain_eV": -0.436, "dft_version": "0.2.0", "k_mesh": [5, 4, 2], "energy_eV": -511036.15108970454, "stress_GPa": [[1.2877, 0.0009, -0.1386], [0.0009, 2.4686, 0.4565], [-0.1386, 0.4565, -0.7246]], "total_site_moment_bohr_magnetons": 68.8, "start_made_by": "relaxation in the learned potential PET-OMat", "start_angstrom": {"symbols": ["Ni", "Ti", "Ni", "Ni", "Ni", "Ni", "Ni", "Ni", "Ni", "Ni", "Ni", "Ni", "Ni", "Ni", "Ni", "Ni", "Ni", "Ni", "Ni", "Ni", "Ni", "Ni", "Ni", "Ni", "Ni", "Ni", "Ni", "Ni", "Ni", "Ni", "Ni", "Ni", "Ni", "Ni", "Ni", "Ni", "Ni", "Ni", "Ni", "Ni", "Ni", "Ni", "Ni", "Ni", "Ni", "Ni", "Ni", "Ni", "Ni", "Ni", "Ni", "Ni", "Ni", "Ni", "Ni", "Ni", "Ni", "Ni", "Ni", "Ni", "Ni", "Ni", "Ni", "Ni", "Ni", "Ni", "Ni", "Ni", "Ni", "Ni", "Ni", "Ni", "Ni", "Ni", "Ni", "Ni", "Ni", "Ni", "Ni", "Ni", "Ni", "Ni", "Ni", "Ni", "Ni", "Ni", "Ni", "Ni"], "cell": [[6.9568, 0.0, 0.0], [0.0, 7.777939, 0.0], [-0.028987, 1.490772, 17.769768]], "positions": [[1.636313, 1.843704, 14.031545], [3.468305, 3.395703, 14.215893], [1.732234, 4.987788, 15.395378], [1.724726, 2.686804, 16.228582], [3.4643, 4.209223, 16.898872], [6.941445, 1.919216, 17.781337], [1.754554, 1.970523, 0.822629], [3.491215, 3.522592, 1.382864], [3.48507, 1.207472, 2.47638], [1.742258, 2.045259, 4.122298], [1.741067, 7.499616, 3.565034], [6.948937, 8.189353, 12.888641], [1.736703, 2.086714, 11.855721], [3.473371, 3.637844, 11.287931], [3.475089, 1.285087, 10.432035], [1.743683, 2.858595, 9.613257], [1.738822, 8.292834, 8.864739], [3.476952, 2.061697, 8.093209], [1.739239, 3.619056, 7.292689], [1.738511, 1.280925, 6.519806], [3.479088, 2.819011, 5.775338], [3.479833, 0.512513, 4.963292], [3.464871, 5.817886, 14.013124], [5.206265, 7.335773, 14.558261], [3.465093, 8.883412, 15.405072], [3.464366, 6.556812, 16.239109], [5.185077, 8.104854, 16.941104], [1.725866, 5.799668, 17.752802], [3.490512, 5.853374, 0.841522], [5.222836, 7.421523, 1.3884], [5.22604, 5.091329, 2.478519], [3.481103, 5.934018, 4.12155], [3.480246, 3.61053, 3.560996], [1.646122, 4.412698, 12.867978], [3.473842, 5.958537, 11.842041], [5.194802, 7.525436, 11.247363], [5.211003, 5.169996, 10.416859], [3.475567, 6.750442, 9.607683], [3.476238, 4.402111, 8.861465], [5.21472, 5.951654, 8.089507], [3.477575, 7.509671, 7.291304], [3.478368, 5.169498, 6.515807], [5.218913, 6.707367, 5.77633], [5.220129, 4.400735, 4.96186], [5.296703, 1.840241, 14.031702], [6.943908, 3.479097, 14.550727], [5.197885, 4.988294, 15.394598], [5.204242, 2.686658, 16.228093], [6.942006, 4.221573, 16.922336], [3.463164, 1.92314, 17.746212], [5.226481, 1.970243, 0.822633], [6.969646, 3.527748, 1.381092], [6.964098, 1.208931, 2.47858], [5.219627, 2.045366, 4.12216], [5.219315, 7.500033, 3.56507], [3.469072, 8.311429, 12.924187], [5.210895, 2.087187, 11.856602], [6.951739, 3.62713, 11.208872], [6.952917, 1.272049, 10.437397], [5.207285, 2.858616, 9.613332], [5.213702, 8.292421, 8.864749], [6.955179, 2.061312, 8.100141], [5.216188, 3.619273, 7.292815], [5.218172, 1.280643, 6.51989], [6.957097, 2.817965, 5.77899], [6.958324, 0.513457, 4.961472], [6.945316, 5.815816, 14.015689], [1.725904, 7.337613, 14.559339], [6.943879, 8.863379, 15.481149], [6.943016, 6.58042, 16.250086], [1.743007, 8.104749, 16.941607], [5.200431, 5.799867, 17.752819], [6.968943, 5.860342, 0.841451], [1.759608, 7.421729, 1.388359], [1.744874, 5.091392, 2.478771], [6.959215, 5.933909, 4.11951], [6.958803, 3.608168, 3.562145], [5.292711, 4.415364, 12.866629], [6.952474, 5.985593, 11.812375], [1.752789, 7.525397, 11.246297], [1.738713, 5.169511, 10.417299], [6.954124, 6.753077, 9.598556], [6.954698, 4.402512, 8.856914], [1.738991, 5.951457, 8.089646], [6.956195, 7.511145, 7.289642], [6.956824, 5.169159, 6.517557], [1.738947, 6.707335, 5.77636], [1.73984, 4.400756, 4.961874]]}, "relaxed_by_dft_angstrom": {"symbols": ["Ni", "Ti", "Ni", "Ni", "Ni", "Ni", "Ni", "Ni", "Ni", "Ni", "Ni", "Ni", "Ni", "Ni", "Ni", "Ni", "Ni", "Ni", "Ni", "Ni", "Ni", "Ni", "Ni", "Ni", "Ni", "Ni", "Ni", "Ni", "Ni", "Ni", "Ni", "Ni", "Ni", "Ni", "Ni", "Ni", "Ni", "Ni", "Ni", "Ni", "Ni", "Ni", "Ni", "Ni", "Ni", "Ni", "Ni", "Ni", "Ni", "Ni", "Ni", "Ni", "Ni", "Ni", "Ni", "Ni", "Ni", "Ni", "Ni", "Ni", "Ni", "Ni", "Ni", "Ni", "Ni", "Ni", "Ni", "Ni", "Ni", "Ni", "Ni", "Ni", "Ni", "Ni", "Ni", "Ni", "Ni", "Ni", "Ni", "Ni", "Ni", "Ni", "Ni", "Ni", "Ni", "Ni", "Ni", "Ni"], "cell": [[6.9568, 0.0, 0.0], [0.0, 7.777939, 0.0], [-0.028987, 1.490772, 17.769768]], "positions": [[1.630379, 1.837854, 14.036628], [3.467462, 3.392091, 14.194694], [1.734198, 4.992742, 15.393147], [1.723167, 2.687557, 16.231407], [3.46356, 4.211645, 16.897714], [6.940887, 1.923508, 17.784667], [1.75422, 1.976646, 0.824752], [3.490883, 3.528728, 1.382223], [3.485727, 1.207341, 2.474644], [1.741777, 2.041491, 4.122812], [1.741578, 7.496147, 3.564519], [6.948031, 8.198416, 12.881949], [1.739656, 2.084871, 11.860313], [3.473682, 3.632527, 11.282321], [3.474779, 1.282258, 10.432547], [1.743326, 2.858169, 9.615776], [1.737899, 8.291878, 8.867219], [3.476957, 2.060568, 8.095351], [1.739089, 3.617507, 7.294625], [1.738851, 1.279099, 6.521171], [3.479181, 2.818069, 5.777303], [3.480222, 0.51081, 4.962354], [3.465439, 5.838473, 14.013949], [5.214097, 7.337465, 14.559569], [3.464811, 8.878955, 15.407001], [3.463827, 6.557226, 16.242139], [5.184621, 8.106568, 16.939416], [1.723746, 5.803487, 17.752866], [3.490287, 5.860963, 0.843932], [5.223074, 7.423924, 1.387636], [5.225876, 5.087726, 2.476653], [3.481259, 5.928919, 4.1186], [3.481062, 3.602316, 3.560935], [1.642289, 4.421414, 12.853202], [3.474463, 5.958399, 11.841263], [5.193706, 7.520773, 11.248233], [5.213475, 5.168173, 10.419483], [3.475695, 6.749259, 9.607742], [3.476298, 4.402674, 8.863068], [5.215244, 5.949932, 8.08969], [3.477937, 7.508173, 7.291204], [3.478591, 5.168006, 6.516025], [5.218695, 6.706728, 5.776075], [5.21996, 4.398755, 4.960996], [5.301581, 1.836522, 14.036607], [6.943936, 3.479383, 14.548781], [5.195522, 4.992912, 15.393056], [5.20447, 2.68751, 16.231166], [6.941719, 4.225081, 16.918124], [3.462463, 1.928231, 17.748232], [5.226333, 1.976671, 0.824589], [6.969325, 3.528475, 1.377376], [6.963846, 1.204589, 2.47673], [5.220838, 2.041482, 4.122899], [5.220364, 7.496028, 3.564538], [3.469744, 8.309497, 12.920444], [5.208916, 2.084699, 11.860021], [6.952207, 3.623265, 11.213366], [6.953268, 1.270563, 10.44272], [5.208113, 2.858093, 9.61555], [5.214839, 8.291913, 8.867147], [6.95544, 2.059418, 8.102138], [5.216707, 3.617515, 7.294603], [5.21832, 1.279119, 6.521182], [6.957598, 2.817712, 5.778807], [6.958626, 0.511512, 4.961793], [6.944423, 5.811243, 14.018859], [1.717446, 7.337973, 14.559532], [6.943396, 8.868122, 15.484837], [6.942352, 6.585559, 16.251856], [1.742276, 8.106442, 16.939477], [5.201372, 5.803591, 17.752877], [6.968574, 5.865896, 0.842586], [1.758703, 7.423787, 1.38768], [1.745426, 5.087633, 2.476662], [6.959745, 5.92954, 4.118747], [6.959433, 3.60478, 3.55974], [5.297167, 4.421476, 12.852013], [6.95227, 5.990137, 11.815295], [1.753875, 7.520813, 11.248676], [1.736168, 5.168351, 10.419926], [6.954281, 6.754218, 9.600013], [6.954832, 4.400956, 8.86028], [1.738818, 5.949906, 8.089711], [6.95634, 7.508797, 7.289904], [6.956972, 5.167261, 6.518376], [1.73969, 6.706723, 5.7761], [1.740519, 4.398726, 4.961025]]}}, {"cell": "Σ5(210) tilt boundary with one Ti", "site": "in place of one Ni, 0.0 Å from site 3, 12 neighbours at 2.57–2.67 Å and the next at 3.40, -0.5 µB", "energy_from_the_grain_eV": -0.399, "dft_version": "0.2.0", "k_mesh": [5, 4, 2], "energy_eV": -511036.105706603, "stress_GPa": [[1.4446, 0.0005, -0.1341], [0.0005, 2.6795, -0.0688], [-0.1341, -0.0688, -1.4962]], "total_site_moment_bohr_magnetons": 68.66, "start_made_by": "relaxation in the learned potential PET-OMat", "start_angstrom": {"symbols": ["Ni", "Ni", "Ni", "Ni", "Ni", "Ni", "Ni", "Ni", "Ni", "Ni", "Ni", "Ni", "Ni", "Ni", "Ni", "Ni", "Ni", "Ni", "Ni", "Ni", "Ni", "Ni", "Ni", "Ni", "Ni", "Ni", "Ni", "Ni", "Ni", "Ni", "Ni", "Ni", "Ni", "Ni", "Ni", "Ni", "Ni", "Ni", "Ni", "Ni", "Ni", "Ni", "Ni", "Ni", "Ni", "Ni", "Ni", "Ni", "Ni", "Ni", "Ni", "Ni", "Ni", "Ni", "Ni", "Ti", "Ni", "Ni", "Ni", "Ni", "Ni", "Ni", "Ni", "Ni", "Ni", "Ni", "Ni", "Ni", "Ni", "Ni", "Ni", "Ni", "Ni", "Ni", "Ni", "Ni", "Ni", "Ni", "Ni", "Ni", "Ni", "Ni", "Ni", "Ni", "Ni", "Ni", "Ni", "Ni"], "cell": [[6.9568, 0.0, 0.0], [0.0, 7.777939, 0.0], [-0.028987, 1.490772, 17.769768]], "positions": [[1.686456, 1.988664, 14.021978], [3.46573, 3.505553, 14.529876], [1.728247, 5.073389, 15.406982], [1.726599, 2.770202, 16.243792], [3.463684, 4.300793, 16.921077], [6.941096, 1.999083, 17.761291], [1.748382, 2.048506, 0.850936], [3.49015, 3.606052, 1.374035], [3.484887, 1.226417, 2.481528], [1.740732, 2.011457, 4.122788], [1.741962, 7.461778, 3.559114], [6.948595, 8.236189, 12.909836], [1.693748, 2.004738, 11.811582], [3.474015, 3.525713, 11.270857], [3.475218, 1.214795, 10.40219], [1.739067, 2.792728, 9.593589], [1.738769, 8.22685, 8.843652], [3.477459, 2.008195, 8.065493], [1.738836, 3.565339, 7.280515], [1.738626, 1.230915, 6.506959], [3.479353, 2.776032, 5.764004], [3.479915, 0.47315, 4.956088], [3.465003, 5.855283, 14.014165], [5.209661, 7.426229, 14.574732], [3.464669, 8.973106, 15.422761], [3.464089, 6.661234, 16.230547], [5.199603, 8.192081, 16.941152], [1.729031, 5.886492, 17.75658], [3.490438, 5.937986, 0.845769], [5.230716, 7.498225, 1.384156], [5.222258, 5.1128, 2.476433], [3.481278, 5.899045, 4.127818], [3.480164, 3.575215, 3.553019], [1.727144, 4.350952, 12.907769], [3.474389, 5.875642, 11.816681], [5.219426, 7.447059, 11.224758], [5.209512, 5.093956, 10.41615], [3.475896, 6.68471, 9.603089], [3.4767, 4.333075, 8.861831], [5.21073, 5.888151, 8.083081], [3.478065, 7.455778, 7.28269], [3.478799, 5.118297, 6.515984], [5.218104, 6.661292, 5.771809], [5.220032, 4.36224, 4.954194], [5.244569, 1.989542, 14.022203], [6.944703, 3.572805, 14.5685], [5.201303, 5.073074, 15.406767], [5.201618, 2.770199, 16.244157], [6.9419, 4.300137, 16.934565], [3.462706, 2.011368, 17.777229], [5.231929, 2.048612, 0.851574], [6.969246, 3.613575, 1.376357], [6.964778, 1.224254, 2.478005], [5.221433, 2.011504, 4.12223], [5.218378, 7.462319, 3.559102], [3.46935, 8.275773, 12.909713], [5.254657, 2.005116, 11.811797], [6.952591, 3.593415, 11.225895], [6.953415, 1.200296, 10.391792], [5.212854, 2.79293, 9.593888], [5.214519, 8.226567, 8.844036], [6.955607, 2.002328, 8.079336], [5.217401, 3.565464, 7.280652], [5.218811, 1.230747, 6.506853], [6.957596, 2.774462, 5.768187], [6.958559, 0.471952, 4.954549], [6.943515, 5.882226, 14.010931], [1.721936, 7.4261, 14.575091], [6.9431, 8.958208, 15.432789], [6.942247, 6.646481, 16.261464], [1.727448, 8.192011, 16.941169], [5.196264, 5.886089, 17.756747], [6.968331, 5.937486, 0.851499], [1.750486, 7.497965, 1.383892], [1.748935, 5.113619, 2.47694], [6.959294, 5.899651, 4.123324], [6.958684, 3.574184, 3.552967], [5.212252, 4.35072, 12.908154], [6.952848, 5.896678, 11.820101], [1.728897, 7.446634, 11.223938], [1.741186, 5.093341, 10.416337], [6.954389, 6.666841, 9.575493], [6.955329, 4.334909, 8.849339], [1.743775, 5.888012, 8.083037], [6.95648, 7.454426, 7.279174], [6.957049, 5.119157, 6.512693], [1.740451, 6.661293, 5.771856], [1.740166, 4.362498, 4.954216]]}, "relaxed_by_dft_angstrom": {"symbols": ["Ni", "Ni", "Ni", "Ni", "Ni", "Ni", "Ni", "Ni", "Ni", "Ni", "Ni", "Ni", "Ni", "Ni", "Ni", "Ni", "Ni", "Ni", "Ni", "Ni", "Ni", "Ni", "Ni", "Ni", "Ni", "Ni", "Ni", "Ni", "Ni", "Ni", "Ni", "Ni", "Ni", "Ni", "Ni", "Ni", "Ni", "Ni", "Ni", "Ni", "Ni", "Ni", "Ni", "Ni", "Ni", "Ni", "Ni", "Ni", "Ni", "Ni", "Ni", "Ni", "Ni", "Ni", "Ni", "Ti", "Ni", "Ni", "Ni", "Ni", "Ni", "Ni", "Ni", "Ni", "Ni", "Ni", "Ni", "Ni", "Ni", "Ni", "Ni", "Ni", "Ni", "Ni", "Ni", "Ni", "Ni", "Ni", "Ni", "Ni", "Ni", "Ni", "Ni", "Ni", "Ni", "Ni", "Ni", "Ni"], "cell": [[6.9568, 0.0, 0.0], [0.0, 7.777939, 0.0], [-0.028987, 1.490772, 17.769768]], "positions": [[1.677561, 1.988601, 14.025346], [3.465738, 3.496004, 14.526412], [1.731196, 5.074237, 15.406508], [1.727483, 2.772036, 16.245182], [3.463137, 4.300342, 16.920229], [6.940562, 2.000479, 17.762222], [1.748739, 2.047499, 0.853586], [3.490519, 3.602782, 1.37516], [3.485783, 1.225262, 2.480636], [1.741296, 2.015384, 4.120725], [1.741838, 7.465727, 3.559669], [6.948162, 8.236604, 12.909781], [1.685442, 2.005756, 11.810888], [3.47411, 3.516166, 11.272797], [3.475337, 1.218502, 10.400197], [1.741318, 2.793887, 9.594324], [1.739369, 8.229106, 8.842325], [3.477365, 2.010115, 8.060703], [1.73869, 3.567096, 7.279461], [1.738654, 1.232278, 6.506382], [3.479432, 2.777997, 5.76249], [3.480319, 0.47593, 4.954079], [3.464898, 5.855785, 14.014951], [5.212565, 7.416757, 14.58865], [3.46439, 8.977724, 15.42638], [3.463547, 6.662383, 16.233221], [5.199358, 8.193615, 16.94204], [1.729002, 5.886006, 17.757617], [3.489959, 5.937249, 0.849772], [5.231596, 7.495108, 1.38481], [5.222291, 5.112253, 2.476052], [3.481378, 5.902785, 4.124909], [3.480989, 3.579115, 3.554108], [1.719705, 4.346783, 12.90824], [3.474827, 5.87211, 11.816015], [5.221661, 7.438148, 11.21112], [5.206914, 5.093508, 10.416787], [3.47616, 6.685986, 9.602392], [3.476634, 4.333948, 8.861016], [5.21034, 5.889341, 8.082885], [3.478131, 7.457199, 7.280881], [3.478769, 5.120184, 6.51329], [5.218474, 6.663139, 5.771151], [5.22077, 4.365911, 4.952549], [5.253095, 1.9889, 14.02529], [6.944131, 3.571298, 14.576295], [5.197716, 5.074149, 15.406377], [5.199629, 2.771987, 16.245159], [6.941451, 4.302755, 16.933874], [3.462087, 2.010668, 17.782228], [5.231176, 2.047487, 0.8534], [6.968807, 3.609259, 1.377581], [6.964215, 1.225655, 2.476868], [5.221577, 2.015408, 4.120783], [5.220006, 7.465706, 3.559632], [3.46988, 8.282326, 12.910986], [5.263487, 2.005462, 11.810857], [6.952523, 3.591185, 11.216865], [6.953601, 1.197573, 10.389709], [5.210901, 2.793898, 9.594312], [5.214092, 8.229085, 8.842339], [6.955733, 2.004513, 8.079922], [5.21766, 3.567083, 7.279451], [5.218951, 1.232248, 6.506425], [6.957783, 2.777052, 5.768638], [6.958685, 0.47608, 4.953995], [6.943552, 5.874823, 14.012438], [1.718304, 7.416922, 14.588443], [6.942929, 8.956197, 15.436868], [6.942002, 6.645708, 16.265104], [1.726803, 8.1936, 16.942023], [5.19534, 5.88606, 17.7576], [6.968395, 5.934995, 0.851669], [1.74937, 7.495132, 1.384828], [1.749306, 5.112212, 2.475992], [6.959833, 5.903762, 4.120416], [6.959365, 3.577406, 3.553863], [5.219951, 4.346866, 12.907991], [6.953016, 5.890807, 11.819611], [1.727133, 7.438033, 11.211001], [1.743531, 5.093469, 10.416885], [6.95449, 6.666217, 9.572975], [6.955114, 4.337912, 8.848953], [1.74426, 5.889353, 8.082912], [6.956589, 7.455143, 7.278775], [6.957208, 5.120135, 6.510918], [1.740241, 6.663139, 5.771143], [1.739893, 4.365859, 4.952529]]}}, {"cell": "Σ5(210) tilt boundary with one Ti", "site": "in place of one Ni, 0.2 Å from site 1, with like sites only 2.18 Å apart, 10 neighbours at 2.16–2.69 Å and the next at 3.26, -0.3 µB", "energy_from_the_grain_eV": -0.109, "dft_version": "0.2.0", "k_mesh": [5, 4, 2], "energy_eV": -511035.8238922245, "stress_GPa": [[1.4356, 0.0012, -0.1352], [0.0012, 2.2596, 0.4192], [-0.1352, 0.4192, -0.8968]], "total_site_moment_bohr_magnetons": 68.6, "start_made_by": "relaxation in the learned potential PET-OMat", "start_angstrom": {"symbols": ["Ni", "Ni", "Ni", "Ni", "Ni", "Ni", "Ni", "Ni", "Ni", "Ni", "Ni", "Ni", "Ni", "Ni", "Ni", "Ni", "Ni", "Ni", "Ni", "Ni", "Ni", "Ni", "Ni", "Ni", "Ni", "Ni", "Ni", "Ni", "Ni", "Ni", "Ni", "Ni", "Ni", "Ni", "Ni", "Ni", "Ni", "Ni", "Ni", "Ni", "Ni", "Ni", "Ni", "Ni", "Ni", "Ni", "Ni", "Ni", "Ni", "Ni", "Ni", "Ni", "Ni", "Ni", "Ni", "Ni", "Ni", "Ni", "Ni", "Ni", "Ni", "Ni", "Ni", "Ni", "Ni", "Ni", "Ni", "Ni", "Ni", "Ni", "Ni", "Ni", "Ni", "Ni", "Ni", "Ni", "Ni", "Ni", "Ti", "Ni", "Ni", "Ni", "Ni", "Ni", "Ni", "Ni", "Ni", "Ni"], "cell": [[6.9568, 0.0, 0.0], [0.0, 7.777939, 0.0], [-0.028987, 1.490772, 17.769768]], "positions": [[1.762272, 1.899549, 14.015119], [3.466049, 3.460747, 14.588082], [1.758651, 4.989032, 15.439007], [1.72634, 2.683802, 16.235119], [3.463944, 4.217067, 16.956918], [6.941159, 1.923719, 17.748218], [1.749243, 1.97355, 0.833687], [3.490785, 3.537081, 1.391075], [3.484969, 1.204427, 2.469779], [1.743259, 2.045909, 4.111774], [1.742694, 7.49798, 3.554182], [6.947914, 8.407556, 12.882425], [1.759747, 2.075535, 11.824938], [3.47364, 3.635233, 11.213046], [3.475217, 1.319662, 10.373253], [1.724281, 2.862597, 9.598891], [1.736787, 8.287539, 8.845536], [3.477385, 2.06266, 8.072469], [1.732844, 3.619006, 7.282187], [1.739431, 1.278635, 6.505603], [3.479347, 2.817937, 5.769525], [3.480132, 0.5116, 4.953993], [3.464903, 5.795028, 14.019143], [5.246157, 7.333697, 14.477377], [3.465358, 8.856927, 15.401233], [3.464168, 6.581676, 16.229967], [5.204145, 8.11071, 16.911117], [1.725794, 5.816651, 17.761131], [3.490234, 5.865194, 0.829391], [5.231611, 7.419804, 1.374688], [5.224693, 5.097648, 2.474981], [3.481238, 5.93518, 4.116944], [3.480354, 3.614262, 3.563734], [1.774817, 4.309989, 12.925681], [3.474506, 5.946438, 11.841929], [5.173234, 7.542205, 11.223534], [5.225201, 5.166239, 10.440387], [3.475639, 6.741158, 9.601138], [3.4766, 4.388772, 8.833165], [5.216806, 5.946064, 8.091281], [3.477868, 7.504878, 7.285501], [3.478665, 5.167762, 6.509939], [5.217478, 6.705524, 5.770194], [5.221872, 4.40181, 4.955573], [5.169824, 1.899926, 14.014672], [6.944686, 3.403353, 14.532281], [5.170953, 4.989434, 15.438362], [5.202236, 2.683666, 16.235193], [6.941713, 4.227637, 16.913567], [3.463017, 1.91401, 17.749956], [5.231285, 1.973368, 0.834522], [6.969532, 3.532391, 1.37675], [6.96428, 1.204105, 2.473223], [5.218967, 2.045972, 4.111365], [5.218249, 7.498354, 3.554168], [3.469211, 8.239015, 12.901366], [5.187619, 2.075823, 11.824987], [6.951735, 3.620896, 11.274136], [6.953119, 1.258748, 10.420681], [5.227246, 2.86277, 9.598893], [5.216133, 8.287233, 8.84573], [6.95546, 2.055476, 8.084799], [5.223276, 3.61923, 7.282178], [5.217885, 1.278406, 6.505671], [6.957391, 2.81899, 5.770322], [6.958572, 0.512724, 4.950531], [6.944487, 5.668145, 14.107207], [1.686323, 7.334241, 14.479886], [6.943227, 8.881188, 15.394825], [6.942295, 6.592523, 16.248499], [1.723414, 8.110832, 16.911144], [5.199849, 5.816629, 17.7614], [6.968786, 5.864575, 0.834622], [1.750253, 7.420138, 1.374522], [1.746247, 5.097516, 2.475158], [6.959436, 5.934645, 4.11601], [6.958915, 3.609604, 3.555206], [5.164547, 4.311124, 12.926015], [6.952926, 6.058978, 11.976232], [1.774289, 7.542295, 11.22221], [1.724493, 5.165728, 10.440623], [6.95418, 6.739236, 9.613121], [6.954752, 4.399856, 8.871376], [1.737233, 5.94585, 8.091413], [6.956424, 7.509228, 7.274019], [6.957026, 5.170697, 6.516279], [1.740844, 6.705515, 5.770217], [1.73846, 4.401838, 4.955678]]}, "relaxed_by_dft_angstrom": {"symbols": ["Ni", "Ni", "Ni", "Ni", "Ni", "Ni", "Ni", "Ni", "Ni", "Ni", "Ni", "Ni", "Ni", "Ni", "Ni", "Ni", "Ni", "Ni", "Ni", "Ni", "Ni", "Ni", "Ni", "Ni", "Ni", "Ni", "Ni", "Ni", "Ni", "Ni", "Ni", "Ni", "Ni", "Ni", "Ni", "Ni", "Ni", "Ni", "Ni", "Ni", "Ni", "Ni", "Ni", "Ni", "Ni", "Ni", "Ni", "Ni", "Ni", "Ni", "Ni", "Ni", "Ni", "Ni", "Ni", "Ni", "Ni", "Ni", "Ni", "Ni", "Ni", "Ni", "Ni", "Ni", "Ni", "Ni", "Ni", "Ni", "Ni", "Ni", "Ni", "Ni", "Ni", "Ni", "Ni", "Ni", "Ni", "Ni", "Ti", "Ni", "Ni", "Ni", "Ni", "Ni", "Ni", "Ni", "Ni", "Ni"], "cell": [[6.9568, 0.0, 0.0], [0.0, 7.777939, 0.0], [-0.028987, 1.490772, 17.769768]], "positions": [[1.760619, 1.905626, 14.017375], [3.465964, 3.458929, 14.586369], [1.760412, 4.99131, 15.432711], [1.724715, 2.687914, 16.240032], [3.463152, 4.219414, 16.953687], [6.940721, 1.927913, 17.750446], [1.749869, 1.980135, 0.837509], [3.490649, 3.54141, 1.387668], [3.485602, 1.203948, 2.46947], [1.744379, 2.042046, 4.109457], [1.742736, 7.493902, 3.553447], [6.94799, 8.419992, 12.884512], [1.755097, 2.069035, 11.823337], [3.473862, 3.625447, 11.221025], [3.475328, 1.321638, 10.378704], [1.723438, 2.86319, 9.60016], [1.737344, 8.289013, 8.847766], [3.477239, 2.062121, 8.076133], [1.733925, 3.619739, 7.284249], [1.739685, 1.278392, 6.506561], [3.479298, 2.817849, 5.769477], [3.480339, 0.510804, 4.95341], [3.465018, 5.795333, 14.015306], [5.246372, 7.335596, 14.471601], [3.464704, 8.862713, 15.401965], [3.463468, 6.584447, 16.225679], [5.203827, 8.112815, 16.908942], [1.724411, 5.81967, 17.75833], [3.490059, 5.870797, 0.825003], [5.230216, 7.423032, 1.373354], [5.22465, 5.09675, 2.471954], [3.481349, 5.932299, 4.115699], [3.481108, 3.610473, 3.561099], [1.775659, 4.295698, 12.925964], [3.474573, 5.935302, 11.837426], [5.165681, 7.535843, 11.223396], [5.224125, 5.161664, 10.440688], [3.476156, 6.745849, 9.603006], [3.476664, 4.388519, 8.834922], [5.215505, 5.947011, 8.092961], [3.478085, 7.505639, 7.284636], [3.478722, 5.16768, 6.512426], [5.217266, 6.705293, 5.770687], [5.22098, 4.399867, 4.955051], [5.170892, 1.90505, 14.017152], [6.943888, 3.399536, 14.552737], [5.168628, 4.991806, 15.432855], [5.202687, 2.687934, 16.239891], [6.94155, 4.23093, 16.918356], [3.462343, 1.918226, 17.750039], [5.230163, 1.980103, 0.837482], [6.969029, 3.538808, 1.377418], [6.963903, 1.20253, 2.473785], [5.218413, 2.042021, 4.109563], [5.219438, 7.493851, 3.553416], [3.469278, 8.249604, 12.901277], [5.193307, 2.069919, 11.823436], [6.952288, 3.608047, 11.270094], [6.953218, 1.249152, 10.421765], [5.228484, 2.863457, 9.600169], [5.215807, 8.288987, 8.848001], [6.95556, 2.056073, 8.085122], [5.222281, 3.619733, 7.284175], [5.217786, 1.278394, 6.506682], [6.957751, 2.820286, 5.77115], [6.958719, 0.511703, 4.950234], [6.943819, 5.660397, 14.107355], [1.685139, 7.335766, 14.472047], [6.943169, 8.880911, 15.393881], [6.941989, 6.59698, 16.243412], [1.722662, 8.1129, 16.909108], [5.200045, 5.819766, 17.758392], [6.968465, 5.870824, 0.830774], [1.751207, 7.423066, 1.373411], [1.746473, 5.096651, 2.471904], [6.959784, 5.929938, 4.115967], [6.959448, 3.604359, 3.55535], [5.163825, 4.297131, 12.926464], [6.954117, 6.070226, 11.98549], [1.782796, 7.535865, 11.221654], [1.726214, 5.161298, 10.440288], [6.954227, 6.740915, 9.607183], [6.954924, 4.403837, 8.872915], [1.738902, 5.947052, 8.092965], [6.956502, 7.509382, 7.273098], [6.957128, 5.169766, 6.516151], [1.741347, 6.705277, 5.770665], [1.73967, 4.399834, 4.954996]]}}, {"cell": "clean Σ9(221) tilt boundary", "dft_version": "0.2.0", "k_mesh": [5, 5, 2], "energy_eV": -561138.5082560682, "stress_GPa": [[1.4584, -0.0, 0.0], [-0.0, -0.1694, -0.0], [0.0, -0.0, -0.5328]], "total_site_moment_bohr_magnetons": 76.3, "start_made_by": "relaxation in the learned potential PET-OMat", "start_angstrom": {"symbols": ["Ni", "Ni", "Ni", "Ni", "Ni", "Ni", "Ni", "Ni", "Ni", "Ni", "Ni", "Ni", "Ni", "Ni", "Ni", "Ni", "Ni", "Ni", "Ni", "Ni", "Ni", "Ni", "Ni", "Ni", "Ni", "Ni", "Ni", "Ni", "Ni", "Ni", "Ni", "Ni", "Ni", "Ni", "Ni", "Ni", "Ni", "Ni", "Ni", "Ni", "Ni", "Ni", "Ni", "Ni", "Ni", "Ni", "Ni", "Ni", "Ni", "Ni", "Ni", "Ni", "Ni", "Ni", "Ni", "Ni", "Ni", "Ni", "Ni", "Ni", "Ni", "Ni", "Ni", "Ni", "Ni", "Ni", "Ni", "Ni", "Ni", "Ni", "Ni", "Ni", "Ni", "Ni", "Ni", "Ni", "Ni", "Ni", "Ni", "Ni", "Ni", "Ni", "Ni", "Ni", "Ni", "Ni", "Ni", "Ni", "Ni", "Ni", "Ni", "Ni", "Ni", "Ni", "Ni", "Ni"], "cell": [[7.378801, -0.0, -0.0], [0.0, 7.378801, -0.0], [0.0, 0.0, 19.057389]], "positions": [[3.07473, 4.954453, 14.376013], [4.304531, 1.265053, 15.427289], [3.07473, 3.251976, 15.909833], [4.304531, 5.379614, 16.408877], [3.07473, 7.372618, 17.054974], [4.304531, 2.057032, 17.678856], [3.07473, 4.133414, 18.191449], [4.304531, 6.157367, 18.790021], [0.61513, 0.814702, 0.331964], [1.84493, 2.904012, 0.885254], [0.61513, 4.940148, 1.484586], [1.84493, 6.964101, 2.083158], [0.61513, 1.661682, 2.595752], [1.84493, 3.724896, 3.219634], [0.61513, 5.717901, 3.86573], [1.84493, 0.466738, 4.364774], [1.84493, 6.941376, 13.893469], [3.07473, 1.690213, 13.394425], [1.84493, 3.683218, 12.748328], [3.07473, 5.746432, 12.124446], [1.84493, 0.444014, 11.611853], [3.07473, 2.467966, 11.013281], [1.84493, 4.504102, 10.413949], [3.07473, 6.593412, 9.860659], [1.84493, 1.250748, 9.261327], [3.07473, 3.2747, 8.662755], [1.84493, 5.351082, 8.150161], [3.07473, 0.035496, 7.526279], [1.84493, 2.0285, 6.880183], [3.07473, 4.156139, 6.381139], [1.84493, 6.143061, 5.898594], [3.07473, 2.453661, 4.847318], [5.534331, 4.954453, 14.376013], [6.764131, 1.265053, 15.427289], [5.534331, 3.251976, 15.909833], [6.764131, 5.379614, 16.408877], [5.534331, 7.372618, 17.054974], [6.764131, 2.057032, 17.678856], [5.534331, 4.133414, 18.191449], [6.764131, 6.157367, 18.790021], [3.07473, 0.814702, 0.331964], [4.304531, 2.904012, 0.885254], [3.07473, 4.940148, 1.484586], [4.304531, 6.964101, 2.083158], [3.07473, 1.661682, 2.595752], [4.304531, 3.724896, 3.219634], [3.07473, 5.717901, 3.86573], [4.304531, 0.466738, 4.364774], [4.304531, 6.941376, 13.893469], [5.534331, 1.690213, 13.394425], [4.304531, 3.683218, 12.748328], [5.534331, 5.746432, 12.124446], [4.304531, 0.444014, 11.611853], [5.534331, 2.467966, 11.013281], [4.304531, 4.504102, 10.413949], [5.534331, 6.593412, 9.860659], [4.304531, 1.250748, 9.261327], [5.534331, 3.2747, 8.662755], [4.304531, 5.351082, 8.150161], [5.534331, 0.035496, 7.526279], [4.304531, 2.0285, 6.880183], [5.534331, 4.156139, 6.381139], [4.304531, 6.143061, 5.898594], [5.534331, 2.453661, 4.847318], [0.61513, 4.954453, 14.376013], [1.84493, 1.265053, 15.427289], [0.61513, 3.251976, 15.909833], [1.84493, 5.379614, 16.408877], [0.61513, 7.372618, 17.054974], [1.84493, 2.057032, 17.678856], [0.61513, 4.133414, 18.191449], [1.84493, 6.157367, 18.790021], [5.534331, 0.814702, 0.331964], [6.764131, 2.904012, 0.885254], [5.534331, 4.940148, 1.484586], [6.764131, 6.964101, 2.083158], [5.534331, 1.661682, 2.595752], [6.764131, 3.724896, 3.219634], [5.534331, 5.717901, 3.86573], [6.764131, 0.466738, 4.364774], [6.764131, 6.941376, 13.893469], [0.61513, 1.690213, 13.394425], [6.764131, 3.683218, 12.748328], [0.61513, 5.746432, 12.124446], [6.764131, 0.444014, 11.611853], [0.61513, 2.467966, 11.013281], [6.764131, 4.504102, 10.413949], [0.61513, 6.593412, 9.860659], [6.764131, 1.250748, 9.261327], [0.61513, 3.2747, 8.662755], [6.764131, 5.351082, 8.150161], [0.61513, 0.035496, 7.526279], [6.764131, 2.0285, 6.880183], [0.61513, 4.156139, 6.381139], [6.764131, 6.143061, 5.898594], [0.61513, 2.453661, 4.847318]]}, "relaxed_by_dft_angstrom": {"symbols": ["Ni", "Ni", "Ni", "Ni", "Ni", "Ni", "Ni", "Ni", "Ni", "Ni", "Ni", "Ni", "Ni", "Ni", "Ni", "Ni", "Ni", "Ni", "Ni", "Ni", "Ni", "Ni", "Ni", "Ni", "Ni", "Ni", "Ni", "Ni", "Ni", "Ni", "Ni", "Ni", "Ni", "Ni", "Ni", "Ni", "Ni", "Ni", "Ni", "Ni", "Ni", "Ni", "Ni", "Ni", "Ni", "Ni", "Ni", "Ni", "Ni", "Ni", "Ni", "Ni", "Ni", "Ni", "Ni", "Ni", "Ni", "Ni", "Ni", "Ni", "Ni", "Ni", "Ni", "Ni", "Ni", "Ni", "Ni", "Ni", "Ni", "Ni", "Ni", "Ni", "Ni", "Ni", "Ni", "Ni", "Ni", "Ni", "Ni", "Ni", "Ni", "Ni", "Ni", "Ni", "Ni", "Ni", "Ni", "Ni", "Ni", "Ni", "Ni", "Ni", "Ni", "Ni", "Ni", "Ni"], "cell": [[7.378801, 0.0, 0.0], [0.0, 7.378801, 0.0], [0.0, 0.0, 19.057389]], "positions": [[3.07473, 4.957067, 14.374823], [4.304531, 1.267666, 15.428479], [3.07473, 3.258985, 15.918489], [4.304531, 5.375549, 16.419784], [3.07473, 7.376169, 17.06123], [4.304531, 2.056796, 17.678115], [3.07473, 4.130511, 18.196071], [4.304531, 6.160526, 18.795124], [0.61513, 0.817953, 0.330651], [1.84493, 2.90076, 0.886568], [0.61513, 4.936989, 1.479484], [1.84493, 6.967003, 2.078536], [0.61513, 1.661918, 2.596492], [1.84493, 3.721346, 3.213377], [0.61513, 5.721965, 3.854824], [1.84493, 0.459728, 4.356119], [1.84493, 6.948386, 13.884813], [3.07473, 1.686149, 13.383518], [1.84493, 3.686769, 12.742072], [3.07473, 5.746197, 12.125187], [1.84493, 0.441111, 11.607231], [3.07473, 2.471125, 11.008178], [1.84493, 4.507354, 10.415262], [3.07473, 6.590161, 9.859345], [1.84493, 1.247589, 9.266429], [3.07473, 3.277603, 8.667377], [1.84493, 5.351318, 8.149421], [3.07473, 0.031945, 7.532536], [1.84493, 2.032565, 6.891089], [3.07473, 4.149129, 6.389794], [1.84493, 6.140448, 5.899784], [3.07473, 2.451047, 4.846129], [5.534331, 4.957067, 14.374823], [6.764131, 1.267666, 15.428479], [5.534331, 3.258985, 15.918489], [6.764131, 5.375549, 16.419784], [5.534331, 7.376169, 17.06123], [6.764131, 2.056796, 17.678115], [5.534331, 4.130511, 18.196071], [6.764131, 6.160526, 18.795124], [3.07473, 0.817953, 0.330651], [4.304531, 2.90076, 0.886568], [3.07473, 4.936989, 1.479484], [4.304531, 6.967003, 2.078536], [3.07473, 1.661918, 2.596492], [4.304531, 3.721346, 3.213377], [3.07473, 5.721965, 3.854824], [4.304531, 0.459728, 4.356119], [4.304531, 6.948386, 13.884813], [5.534331, 1.686149, 13.383518], [4.304531, 3.686769, 12.742072], [5.534331, 5.746197, 12.125187], [4.304531, 0.441111, 11.607231], [5.534331, 2.471125, 11.008178], [4.304531, 4.507354, 10.415262], [5.534331, 6.590161, 9.859345], [4.304531, 1.247589, 9.266429], [5.534331, 3.277603, 8.667377], [4.304531, 5.351318, 8.149421], [5.534331, 0.031945, 7.532536], [4.304531, 2.032565, 6.891089], [5.534331, 4.149129, 6.389794], [4.304531, 6.140448, 5.899784], [5.534331, 2.451047, 4.846129], [0.61513, 4.957067, 14.374823], [1.84493, 1.267666, 15.428479], [0.61513, 3.258985, 15.918489], [1.84493, 5.375549, 16.419784], [0.61513, 7.376169, 17.06123], [1.84493, 2.056796, 17.678115], [0.61513, 4.130511, 18.196071], [1.84493, 6.160526, 18.795124], [5.534331, 0.817953, 0.330651], [6.764131, 2.90076, 0.886568], [5.534331, 4.936989, 1.479484], [6.764131, 6.967003, 2.078536], [5.534331, 1.661918, 2.596492], [6.764131, 3.721346, 3.213377], [5.534331, 5.721965, 3.854824], [6.764131, 0.459728, 4.356119], [6.764131, 6.948386, 13.884813], [0.61513, 1.686149, 13.383518], [6.764131, 3.686769, 12.742072], [0.61513, 5.746197, 12.125187], [6.764131, 0.441111, 11.607231], [0.61513, 2.471125, 11.008178], [6.764131, 4.507354, 10.415262], [0.61513, 6.590161, 9.859345], [6.764131, 1.247589, 9.266429], [0.61513, 3.277603, 8.667377], [6.764131, 5.351318, 8.149421], [0.61513, 0.031945, 7.532536], [6.764131, 2.032565, 6.891089], [0.61513, 4.149129, 6.389794], [6.764131, 6.140448, 5.899784], [0.61513, 2.451047, 4.846129]]}}, {"cell": "Σ9(221) tilt boundary with one Ti", "site": "in place of one Ni, 0.3 Å from site 2, with like sites only 2.46 Å apart, 11 neighbours at 2.27–2.73 Å and the next at 3.11, -0.3 µB", "energy_from_the_grain_eV": -0.504, "dft_version": "0.2.0", "k_mesh": [5, 5, 2], "energy_eV": -557799.2565270223, "stress_GPa": [[0.8938, -0.0, -0.0], [-0.0, -0.8631, 0.0891], [-0.0, 0.0891, -1.0302]], "total_site_moment_bohr_magnetons": 73.14, "start_made_by": "relaxation in the learned potential PET-OMat", "start_angstrom": {"symbols": ["Ni", "Ni", "Ni", "Ni", "Ni", "Ni", "Ni", "Ni", "Ni", "Ni", "Ni", "Ni", "Ni", "Ni", "Ni", "Ni", "Ni", "Ni", "Ni", "Ni", "Ni", "Ni", "Ni", "Ni", "Ni", "Ni", "Ni", "Ni", "Ni", "Ni", "Ni", "Ni", "Ni", "Ni", "Ni", "Ni", "Ni", "Ni", "Ni", "Ni", "Ni", "Ni", "Ni", "Ni", "Ni", "Ni", "Ni", "Ni", "Ni", "Ni", "Ni", "Ni", "Ni", "Ni", "Ni", "Ni", "Ni", "Ni", "Ni", "Ni", "Ni", "Ni", "Ni", "Ni", "Ni", "Ni", "Ti", "Ni", "Ni", "Ni", "Ni", "Ni", "Ni", "Ni", "Ni", "Ni", "Ni", "Ni", "Ni", "Ni", "Ni", "Ni", "Ni", "Ni", "Ni", "Ni", "Ni", "Ni", "Ni", "Ni", "Ni", "Ni", "Ni", "Ni", "Ni", "Ni"], "cell": [[7.378801, 0.0, 0.0], [0.0, 7.378801, 0.0], [0.0, 0.0, 19.057389]], "positions": [[3.066771, 4.975484, 14.392822], [4.305475, 1.231835, 15.462428], [3.078198, 3.23882, 15.92043], [4.305475, 5.372064, 16.437131], [3.090248, 7.373272, 17.126388], [4.305475, 2.053247, 17.701387], [3.072558, 4.11945, 18.197797], [4.305475, 6.137712, 18.827417], [0.616074, 0.814863, 0.340231], [1.84298, 2.898655, 0.884467], [0.616074, 4.92799, 1.502577], [1.843943, 6.960309, 2.094289], [0.616074, 1.661391, 2.599845], [1.845936, 3.713635, 3.225265], [0.616074, 5.71294, 3.87179], [1.845112, 0.460359, 4.360298], [1.870295, 6.983217, 13.79478], [3.078712, 1.724599, 13.415049], [1.833003, 3.706799, 12.77907], [3.079055, 5.749518, 12.116727], [1.851907, 0.467307, 11.580256], [3.07432, 2.497015, 11.026071], [1.847219, 4.51847, 10.413846], [3.07838, 6.603829, 9.857984], [1.846598, 1.270517, 9.268673], [3.076108, 3.292582, 8.670499], [1.846714, 5.363281, 8.148394], [3.076466, 0.048953, 7.539778], [1.84578, 2.048971, 6.89976], [3.076363, 4.159873, 6.387803], [1.846256, 6.153556, 5.909471], [3.075804, 2.44727, 4.858959], [5.544178, 4.975484, 14.392822], [6.736344, 1.158473, 15.447373], [5.532752, 3.23882, 15.92043], [6.758528, 5.38487, 16.440433], [5.520701, 7.373272, 17.126388], [6.771589, 2.056205, 17.672992], [5.538392, 4.11945, 18.197797], [6.767312, 6.141793, 18.821017], [3.077745, 0.807668, 0.361088], [4.305475, 2.897998, 0.89978], [3.073566, 4.925525, 1.497516], [4.305475, 6.957188, 2.101375], [3.074712, 1.662002, 2.607961], [4.305475, 3.716337, 3.229026], [3.075404, 5.71582, 3.87078], [4.305475, 0.460788, 4.364576], [4.305475, 6.957195, 13.878353], [5.532238, 1.724599, 13.415049], [4.305475, 3.712402, 12.754999], [5.531894, 5.749518, 12.116727], [4.305475, 0.462926, 11.62139], [5.536629, 2.497015, 11.026071], [4.305475, 4.518203, 10.413811], [5.532569, 6.603829, 9.857984], [4.305475, 1.267725, 9.282338], [5.534841, 3.292582, 8.670499], [4.305475, 5.363442, 8.151541], [5.534484, 0.048953, 7.539778], [4.305475, 2.047165, 6.903715], [5.534586, 4.159873, 6.387803], [4.305475, 6.153047, 5.911028], [5.535145, 2.44727, 4.858959], [0.616074, 5.10236, 14.364625], [1.874606, 1.158473, 15.447373], [0.616074, 3.207706, 15.637294], [1.852422, 5.38487, 16.440433], [0.616074, 7.365249, 17.10369], [1.83936, 2.056205, 17.672992], [0.616074, 4.118102, 18.162244], [1.843637, 6.141793, 18.821017], [5.533204, 0.807668, 0.361088], [6.767969, 2.898655, 0.884467], [5.537384, 4.925525, 1.497516], [6.767007, 6.960309, 2.094289], [5.536238, 1.662002, 2.607961], [6.765013, 3.713635, 3.225265], [5.535546, 5.71582, 3.87078], [6.765838, 0.460359, 4.360298], [6.740654, 6.983217, 13.79478], [0.616074, 1.668935, 13.386108], [6.777946, 3.706799, 12.77907], [0.616074, 5.762968, 12.084886], [6.759043, 0.467307, 11.580256], [0.616074, 2.496505, 11.020844], [6.76373, 4.51847, 10.413846], [0.616074, 6.60818, 9.84304], [6.764352, 1.270517, 9.268673], [0.616074, 3.294819, 8.669916], [6.764235, 5.363281, 8.148394], [0.616074, 0.050069, 7.533399], [6.765169, 2.048971, 6.89976], [0.616074, 4.159565, 6.385541], [6.764694, 6.153556, 5.909471], [0.616074, 2.446433, 4.855353]]}, "relaxed_by_dft_angstrom": {"symbols": ["Ni", "Ni", "Ni", "Ni", "Ni", "Ni", "Ni", "Ni", "Ni", "Ni", "Ni", "Ni", "Ni", "Ni", "Ni", "Ni", "Ni", "Ni", "Ni", "Ni", "Ni", "Ni", "Ni", "Ni", "Ni", "Ni", "Ni", "Ni", "Ni", "Ni", "Ni", "Ni", "Ni", "Ni", "Ni", "Ni", "Ni", "Ni", "Ni", "Ni", "Ni", "Ni", "Ni", "Ni", "Ni", "Ni", "Ni", "Ni", "Ni", "Ni", "Ni", "Ni", "Ni", "Ni", "Ni", "Ni", "Ni", "Ni", "Ni", "Ni", "Ni", "Ni", "Ni", "Ni", "Ni", "Ni", "Ti", "Ni", "Ni", "Ni", "Ni", "Ni", "Ni", "Ni", "Ni", "Ni", "Ni", "Ni", "Ni", "Ni", "Ni", "Ni", "Ni", "Ni", "Ni", "Ni", "Ni", "Ni", "Ni", "Ni", "Ni", "Ni", "Ni", "Ni", "Ni", "Ni"], "cell": [[7.378801, 0.0, 0.0], [0.0, 7.378801, 0.0], [0.0, 0.0, 19.057389]], "positions": [[3.063689, 4.972181, 14.397953], [4.305475, 1.241176, 15.460691], [3.087163, 3.243785, 15.937145], [4.305475, 5.367853, 16.440521], [3.092684, 7.376615, 17.121246], [4.305475, 2.054193, 17.704014], [3.07157, 4.122078, 18.20638], [4.305475, 6.141838, 18.825282], [0.616074, 0.815093, 0.33485], [1.841777, 2.896175, 0.886434], [0.616074, 4.932607, 1.502297], [1.843579, 6.961189, 2.093972], [0.616074, 1.657972, 2.599028], [1.845446, 3.713126, 3.223789], [0.616074, 5.71184, 3.870129], [1.844948, 0.460857, 4.361846], [1.86692, 6.982801, 13.801326], [3.080558, 1.71835, 13.406148], [1.83201, 3.706309, 12.777552], [3.079626, 5.750652, 12.119764], [1.852627, 0.464287, 11.581158], [3.074026, 2.495561, 11.025478], [1.846829, 4.518249, 10.415004], [3.078333, 6.60374, 9.857829], [1.846884, 1.26956, 9.26694], [3.075687, 3.291885, 8.670092], [1.846624, 5.363314, 8.148889], [3.076415, 0.048592, 7.53989], [1.846, 2.049716, 6.898398], [3.076114, 4.160559, 6.388049], [1.846617, 6.153138, 5.90857], [3.075714, 2.448227, 4.85802], [5.547261, 4.972181, 14.397953], [6.725651, 1.157016, 15.44193], [5.523787, 3.243785, 15.937145], [6.755766, 5.386577, 16.444297], [5.518266, 7.376615, 17.121246], [6.772013, 2.058894, 17.673916], [5.53938, 4.122078, 18.20638], [6.766491, 6.14656, 18.816992], [3.07903, 0.805875, 0.360005], [4.305475, 2.896801, 0.901928], [3.072391, 4.92722, 1.498728], [4.305475, 6.957599, 2.100977], [3.074267, 1.660614, 2.607997], [4.305475, 3.716134, 3.227758], [3.075587, 5.714615, 3.871843], [4.305475, 0.461106, 4.365711], [4.305475, 6.953269, 13.886231], [5.530391, 1.71835, 13.406148], [4.305475, 3.711803, 12.754866], [5.531323, 5.750652, 12.119764], [4.305475, 0.46022, 11.620868], [5.536924, 2.495561, 11.025478], [4.305475, 4.51814, 10.414291], [5.532617, 6.60374, 9.857829], [4.305475, 1.267028, 9.280844], [5.535262, 3.291885, 8.670092], [4.305475, 5.362838, 8.151308], [5.534534, 0.048592, 7.53989], [4.305475, 2.047216, 6.902682], [5.534835, 4.160559, 6.388049], [4.305475, 6.153154, 5.910804], [5.535236, 2.448227, 4.85802], [0.616074, 5.103964, 14.366657], [1.885299, 1.157016, 15.44193], [0.616074, 3.200015, 15.596437], [1.855183, 5.386577, 16.444297], [0.616074, 7.365998, 17.09117], [1.838937, 2.058894, 17.673916], [0.616074, 4.123201, 18.169801], [1.844458, 6.14656, 18.816992], [5.53192, 0.805875, 0.360005], [6.769172, 2.896175, 0.886434], [5.538559, 4.92722, 1.498728], [6.76737, 6.961189, 2.093972], [5.536682, 1.660614, 2.607997], [6.765504, 3.713126, 3.223789], [5.535362, 5.714615, 3.871843], [6.766002, 0.460857, 4.361846], [6.74403, 6.982801, 13.801326], [0.616074, 1.670186, 13.388849], [6.77894, 3.706309, 12.777552], [0.616074, 5.764685, 12.084468], [6.758322, 0.464287, 11.581158], [0.616074, 2.491116, 11.020207], [6.76412, 4.518249, 10.415004], [0.616074, 6.608273, 9.844736], [6.764065, 1.26956, 9.26694], [0.616074, 3.293912, 8.670619], [6.764326, 5.363314, 8.148889], [0.616074, 0.049507, 7.533168], [6.764949, 2.049716, 6.898398], [0.616074, 4.160263, 6.386929], [6.764332, 6.153138, 5.90857], [0.616074, 2.447907, 4.854471]]}}, {"cell": "Σ9(221) tilt boundary with one Ti", "site": "in place of one Ni, 0.1 Å from site 6, with like sites only 2.45 Å apart, 12 neighbours at 2.46–2.57 Å and the next at 3.38, -0.3 µB", "energy_from_the_grain_eV": -0.257, "dft_version": "0.2.0", "k_mesh": [5, 5, 2], "energy_eV": -557799.0080305012, "stress_GPa": [[0.6757, -0.0, -0.0], [-0.0, -0.8573, 0.2218], [-0.0, 0.2218, -1.139]], "total_site_moment_bohr_magnetons": 73.12, "start_made_by": "relaxation in the learned potential PET-OMat", "start_angstrom": {"symbols": ["Ni", "Ni", "Ni", "Ni", "Ni", "Ni", "Ni", "Ni", "Ni", "Ni", "Ni", "Ni", "Ni", "Ni", "Ni", "Ni", "Ni", "Ni", "Ni", "Ni", "Ni", "Ni", "Ni", "Ni", "Ni", "Ni", "Ni", "Ni", "Ni", "Ni", "Ni", "Ni", "Ni", "Ni", "Ni", "Ni", "Ni", "Ni", "Ni", "Ni", "Ni", "Ni", "Ni", "Ni", "Ni", "Ni", "Ni", "Ni", "Ni", "Ni", "Ni", "Ni", "Ti", "Ni", "Ni", "Ni", "Ni", "Ni", "Ni", "Ni", "Ni", "Ni", "Ni", "Ni", "Ni", "Ni", "Ni", "Ni", "Ni", "Ni", "Ni", "Ni", "Ni", "Ni", "Ni", "Ni", "Ni", "Ni", "Ni", "Ni", "Ni", "Ni", "Ni", "Ni", "Ni", "Ni", "Ni", "Ni", "Ni", "Ni", "Ni", "Ni", "Ni", "Ni", "Ni", "Ni"], "cell": [[7.378801, 0.0, 0.0], [0.0, 7.378801, 0.0], [0.0, 0.0, 19.057389]], "positions": [[3.069141, 4.937176, 14.380606], [4.305475, 1.267241, 15.459734], [3.072455, 3.246347, 15.932622], [4.305475, 5.354283, 16.430824], [3.078034, 7.359933, 17.073887], [4.305475, 2.049445, 17.695242], [3.074998, 4.12132, 18.207249], [4.305475, 6.149221, 18.806267], [0.616074, 0.809381, 0.339333], [1.845437, 2.894748, 0.891613], [0.616074, 4.928926, 1.485631], [1.845962, 6.959355, 2.084256], [0.616074, 1.658265, 2.598622], [1.845086, 3.716067, 3.218773], [0.616074, 5.716278, 3.85947], [1.845926, 0.458773, 4.351104], [1.85735, 6.958852, 13.872128], [3.062029, 1.746546, 13.437933], [1.827246, 3.691959, 12.741618], [3.068024, 5.733613, 12.129312], [1.846008, 0.465799, 11.612835], [3.065413, 2.513822, 11.001585], [1.833466, 4.545927, 10.403011], [3.071497, 6.603806, 9.849218], [1.849937, 1.26476, 9.272817], [3.075453, 3.300659, 8.661835], [1.837288, 5.358033, 8.129138], [3.075484, 0.047733, 7.530901], [1.847682, 2.048069, 6.898038], [3.076626, 4.161001, 6.375432], [1.844772, 6.154227, 5.899281], [3.073077, 2.447694, 4.846942], [5.541808, 4.937176, 14.380606], [6.771183, 1.240532, 15.452325], [5.538495, 3.246347, 15.932622], [6.764574, 5.364082, 16.427956], [5.532915, 7.359933, 17.073887], [6.76716, 2.047385, 17.686579], [5.535951, 4.12132, 18.207249], [6.764478, 6.148927, 18.806051], [3.07517, 0.809273, 0.338452], [4.305475, 2.89507, 0.896123], [3.075548, 4.929509, 1.488946], [4.305475, 6.960093, 2.085032], [3.075306, 1.657953, 2.598443], [4.305475, 3.716463, 3.219638], [3.076049, 5.71598, 3.862838], [4.305475, 0.460959, 4.354062], [4.305475, 6.932916, 13.956823], [5.54892, 1.746546, 13.437933], [4.305475, 3.696269, 12.731057], [5.542925, 5.733613, 12.129312], [4.305475, 0.471169, 11.680811], [5.545536, 2.513822, 11.001585], [4.305475, 4.536779, 10.407096], [5.539452, 6.603806, 9.849218], [4.305475, 1.275201, 9.255994], [5.535496, 3.300659, 8.661835], [4.305475, 5.367097, 8.142461], [5.535465, 0.047733, 7.530901], [4.305475, 2.049733, 6.877971], [5.534323, 4.161001, 6.375432], [4.305475, 6.155283, 5.902412], [5.537872, 2.447694, 4.846942], [0.616074, 4.97541, 14.378123], [1.839766, 1.240532, 15.452325], [0.616074, 3.250165, 15.90688], [1.846375, 5.364082, 16.427956], [0.616074, 7.358035, 17.081967], [1.84379, 2.047385, 17.686579], [0.616074, 4.120293, 18.197655], [1.846471, 6.148927, 18.806051], [5.535779, 0.809273, 0.338452], [6.765513, 2.894748, 0.891613], [5.535401, 4.929509, 1.488946], [6.764987, 6.959355, 2.084256], [5.535643, 1.657953, 2.598443], [6.765864, 3.716067, 3.218773], [5.5349, 5.71598, 3.862838], [6.765024, 0.458773, 4.351104], [6.753599, 6.958852, 13.872128], [0.616074, 1.694496, 13.400932], [6.783703, 3.691959, 12.741618], [0.616074, 5.76622, 12.122977], [6.764941, 0.465799, 11.612835], [0.616074, 2.492876, 11.003026], [6.777483, 4.545927, 10.403011], [0.616074, 6.615433, 9.852046], [6.761012, 1.26476, 9.272817], [0.616074, 3.291769, 8.666325], [6.773661, 5.358033, 8.129138], [0.616074, 0.050108, 7.531163], [6.763268, 2.048069, 6.898038], [0.616074, 4.15485, 6.374044], [6.766178, 6.154227, 5.899281], [0.616074, 2.444105, 4.850582]]}, "relaxed_by_dft_angstrom": {"symbols": ["Ni", "Ni", "Ni", "Ni", "Ni", "Ni", "Ni", "Ni", "Ni", "Ni", "Ni", "Ni", "Ni", "Ni", "Ni", "Ni", "Ni", "Ni", "Ni", "Ni", "Ni", "Ni", "Ni", "Ni", "Ni", "Ni", "Ni", "Ni", "Ni", "Ni", "Ni", "Ni", "Ni", "Ni", "Ni", "Ni", "Ni", "Ni", "Ni", "Ni", "Ni", "Ni", "Ni", "Ni", "Ni", "Ni", "Ni", "Ni", "Ni", "Ni", "Ni", "Ni", "Ti", "Ni", "Ni", "Ni", "Ni", "Ni", "Ni", "Ni", "Ni", "Ni", "Ni", "Ni", "Ni", "Ni", "Ni", "Ni", "Ni", "Ni", "Ni", "Ni", "Ni", "Ni", "Ni", "Ni", "Ni", "Ni", "Ni", "Ni", "Ni", "Ni", "Ni", "Ni", "Ni", "Ni", "Ni", "Ni", "Ni", "Ni", "Ni", "Ni", "Ni", "Ni", "Ni", "Ni"], "cell": [[7.378801, 0.0, 0.0], [0.0, 7.378801, 0.0], [0.0, 0.0, 19.057389]], "positions": [[3.070197, 4.936037, 14.378079], [4.305475, 1.266325, 15.455197], [3.071244, 3.242887, 15.928545], [4.305475, 5.351276, 16.429215], [3.078832, 7.358491, 17.07483], [4.305475, 2.048948, 17.692319], [3.074272, 4.120074, 18.205274], [4.305475, 6.146774, 18.805726], [0.616074, 0.807933, 0.339509], [1.845086, 2.893622, 0.891656], [0.616074, 4.928435, 1.485628], [1.846303, 6.958595, 2.084424], [0.616074, 1.657561, 2.598625], [1.845242, 3.716266, 3.21869], [0.616074, 5.715687, 3.859033], [1.845432, 0.45955, 4.351593], [1.859953, 6.956336, 13.875786], [3.054453, 1.759139, 13.448705], [1.823348, 3.69318, 12.740079], [3.065756, 5.732064, 12.12636], [1.843618, 0.467322, 11.611936], [3.062845, 2.516874, 10.99964], [1.831777, 4.548435, 10.405213], [3.069991, 6.604483, 9.84742], [1.848914, 1.266736, 9.270483], [3.075936, 3.301241, 8.661037], [1.836116, 5.356388, 8.130163], [3.075334, 0.046549, 7.532506], [1.848583, 2.046621, 6.895089], [3.076674, 4.162517, 6.375539], [1.844827, 6.15492, 5.898553], [3.073505, 2.448147, 4.846416], [5.540753, 4.936037, 14.378079], [6.771821, 1.236699, 15.452361], [5.539705, 3.242887, 15.928545], [6.763716, 5.363083, 16.426208], [5.532117, 7.358491, 17.07483], [6.767271, 2.045753, 17.68607], [5.536677, 4.120074, 18.205274], [6.764287, 6.147519, 18.805455], [3.075554, 0.80794, 0.337582], [4.305475, 2.894226, 0.893964], [3.075226, 4.928583, 1.488507], [4.305475, 6.959376, 2.085369], [3.07545, 1.657194, 2.598487], [4.305475, 3.716244, 3.219089], [3.076182, 5.715543, 3.863808], [4.305475, 0.460137, 4.355631], [4.305475, 6.927542, 13.967872], [5.556496, 1.759139, 13.448705], [4.305475, 3.697186, 12.72772], [5.545193, 5.732064, 12.12636], [4.305475, 0.481364, 11.693228], [5.548105, 2.516874, 10.99964], [4.305475, 4.534562, 10.406969], [5.540958, 6.604483, 9.84742], [4.305475, 1.2754, 9.248564], [5.535013, 3.301241, 8.661037], [4.305475, 5.368473, 8.145924], [5.535615, 0.046549, 7.532506], [4.305475, 2.050478, 6.874852], [5.534276, 4.162517, 6.375539], [4.305475, 6.155126, 5.90362], [5.537445, 2.448147, 4.846416], [0.616074, 4.974272, 14.377408], [1.839129, 1.236699, 15.452361], [0.616074, 3.248796, 15.907345], [1.847233, 5.363083, 16.426208], [0.616074, 7.356361, 17.08418], [1.843678, 2.045753, 17.68607], [0.616074, 4.12002, 18.197462], [1.846662, 6.147519, 18.805455], [5.535395, 0.80794, 0.337582], [6.765863, 2.893622, 0.891656], [5.535723, 4.928583, 1.488507], [6.764646, 6.958595, 2.084424], [5.535499, 1.657194, 2.598487], [6.765708, 3.716266, 3.21869], [5.534767, 5.715543, 3.863808], [6.765518, 0.45955, 4.351593], [6.750996, 6.956336, 13.875786], [0.616074, 1.698184, 13.403329], [6.787602, 3.69318, 12.740079], [0.616074, 5.771147, 12.126466], [6.767332, 0.467322, 11.611936], [0.616074, 2.491289, 11.001605], [6.779172, 4.548435, 10.405213], [0.616074, 6.617749, 9.854951], [6.762036, 1.266736, 9.270483], [0.616074, 3.293511, 8.665078], [6.774833, 5.356388, 8.130163], [0.616074, 0.048878, 7.53208], [6.762366, 2.046621, 6.895089], [0.616074, 4.156961, 6.376824], [6.766123, 6.15492, 5.898553], [0.616074, 2.445762, 4.850002]]}}, {"cell": "Σ9(221) tilt boundary with one Ti", "site": "in place of one Ni, 0.2 Å from site 4, with like sites only 2.46 Å apart, 11 neighbours at 2.42–2.64 Å and the next at 3.22, -0.3 µB", "energy_from_the_grain_eV": -0.223, "dft_version": "0.2.0", "k_mesh": [5, 5, 2], "energy_eV": -557798.9780122594, "stress_GPa": [[0.4793, -0.0, -0.0], [-0.0, -1.2985, 0.1174], [-0.0, 0.1174, -0.6568]], "total_site_moment_bohr_magnetons": 73.1, "start_made_by": "relaxation in the learned potential PET-OMat", "start_angstrom": {"symbols": ["Ni", "Ni", "Ni", "Ni", "Ni", "Ni", "Ni", "Ni", "Ni", "Ni", "Ni", "Ni", "Ni", "Ni", "Ni", "Ni", "Ni", "Ni", "Ni", "Ni", "Ni", "Ni", "Ni", "Ni", "Ni", "Ni", "Ni", "Ni", "Ni", "Ni", "Ni", "Ni", "Ni", "Ni", "Ni", "Ni", "Ni", "Ni", "Ni", "Ni", "Ni", "Ni", "Ni", "Ni", "Ni", "Ni", "Ni", "Ni", "Ni", "Ni", "Ni", "Ni", "Ni", "Ni", "Ni", "Ni", "Ni", "Ni", "Ni", "Ti", "Ni", "Ni", "Ni", "Ni", "Ni", "Ni", "Ni", "Ni", "Ni", "Ni", "Ni", "Ni", "Ni", "Ni", "Ni", "Ni", "Ni", "Ni", "Ni", "Ni", "Ni", "Ni", "Ni", "Ni", "Ni", "Ni", "Ni", "Ni", "Ni", "Ni", "Ni", "Ni", "Ni", "Ni", "Ni", "Ni"], "cell": [[7.378801, 0.0, 0.0], [0.0, 7.378801, 0.0], [0.0, 0.0, 19.057389]], "positions": [[3.075849, 4.957884, 14.380016], [4.306085, 1.289998, 15.43073], [3.075781, 3.275715, 15.931747], [4.305306, 5.3959, 16.424359], [3.075982, 7.398647, 17.06163], [4.305849, 2.077964, 17.685933], [3.075985, 4.150031, 18.204825], [4.305663, 6.186125, 18.794933], [0.615126, 0.84498, 0.333136], [1.845874, 2.918157, 0.897778], [0.615766, 4.960747, 1.473922], [1.845874, 7.007826, 2.062457], [0.612408, 1.680008, 2.616523], [1.845874, 3.745147, 3.217059], [0.627616, 5.769829, 3.797571], [1.845874, 0.482618, 4.384514], [1.845874, 6.949248, 13.898911], [3.075658, 1.675087, 13.383123], [1.845874, 3.682938, 12.75717], [3.077608, 5.744761, 12.134971], [1.845874, 0.428841, 11.608178], [3.06881, 2.463937, 11.026455], [1.845874, 4.506531, 10.433002], [3.080035, 6.580742, 9.85756], [1.845874, 1.21612, 9.259839], [3.061714, 3.250842, 8.70119], [1.845874, 5.348242, 8.166739], [3.079544, 0.001042, 7.49725], [1.845874, 1.999966, 6.892884], [3.043445, 4.125347, 6.444677], [1.845874, 6.096306, 5.86935], [3.074868, 2.481267, 4.854793], [5.535275, 4.955966, 14.382782], [6.764465, 1.289998, 15.43073], [5.535275, 3.276192, 15.933699], [6.765243, 5.3959, 16.424359], [5.535275, 7.399159, 17.063614], [6.7647, 2.077964, 17.685933], [5.535275, 4.150987, 18.205059], [6.764887, 6.186125, 18.794933], [3.076622, 0.84498, 0.333136], [4.307011, 2.918999, 0.901408], [3.075982, 4.960747, 1.473922], [4.305861, 7.004274, 2.07689], [3.079341, 1.680008, 2.616523], [4.306944, 3.747781, 3.223785], [3.064132, 5.769829, 3.797571], [4.303429, 0.468278, 4.424826], [4.305232, 6.950048, 13.902382], [5.535275, 1.674427, 13.381388], [4.3065, 3.678734, 12.753122], [5.535275, 5.738669, 12.147675], [4.306839, 0.428954, 11.608821], [5.535275, 2.456567, 11.015266], [4.305906, 4.499147, 10.430456], [5.535275, 6.576709, 9.855625], [4.301358, 1.224674, 9.268211], [5.535275, 3.253612, 8.698213], [4.30011, 5.32896, 8.162635], [5.535275, 0.04266, 7.37127], [4.282308, 2.06817, 6.913343], [5.535275, 4.116506, 6.44867], [4.287559, 6.010397, 5.842928], [5.535275, 2.467012, 4.864719], [0.615899, 4.957884, 14.380016], [1.845874, 1.288207, 15.429699], [0.615968, 3.275715, 15.931747], [1.845874, 5.395158, 16.422656], [0.615766, 7.398647, 17.06163], [1.845874, 2.077507, 17.683465], [0.615764, 4.150031, 18.204825], [1.845874, 6.185133, 18.791639], [5.535275, 0.844536, 0.338144], [6.763539, 2.918999, 0.901408], [5.535275, 4.96186, 1.475853], [6.764688, 7.004274, 2.07689], [5.535275, 1.676125, 2.626689], [6.763605, 3.747781, 3.223785], [5.535275, 5.766071, 3.805451], [6.767121, 0.468278, 4.424826], [6.765317, 6.950048, 13.902382], [0.616091, 1.675087, 13.383123], [6.764049, 3.678734, 12.753122], [0.61414, 5.744761, 12.134971], [6.76371, 0.428954, 11.608821], [0.622938, 2.463937, 11.026455], [6.764643, 4.499147, 10.430456], [0.611713, 6.580742, 9.85756], [6.769192, 1.224674, 9.268211], [0.630035, 3.250842, 8.70119], [6.77044, 5.32896, 8.162635], [0.612205, 0.001042, 7.49725], [6.788242, 2.06817, 6.913343], [0.648304, 4.125347, 6.444677], [6.78299, 6.010397, 5.842928], [0.61688, 2.481267, 4.854793]]}, "relaxed_by_dft_angstrom": {"symbols": ["Ni", "Ni", "Ni", "Ni", "Ni", "Ni", "Ni", "Ni", "Ni", "Ni", "Ni", "Ni", "Ni", "Ni", "Ni", "Ni", "Ni", "Ni", "Ni", "Ni", "Ni", "Ni", "Ni", "Ni", "Ni", "Ni", "Ni", "Ni", "Ni", "Ni", "Ni", "Ni", "Ni", "Ni", "Ni", "Ni", "Ni", "Ni", "Ni", "Ni", "Ni", "Ni", "Ni", "Ni", "Ni", "Ni", "Ni", "Ni", "Ni", "Ni", "Ni", "Ni", "Ni", "Ni", "Ni", "Ni", "Ni", "Ni", "Ni", "Ti", "Ni", "Ni", "Ni", "Ni", "Ni", "Ni", "Ni", "Ni", "Ni", "Ni", "Ni", "Ni", "Ni", "Ni", "Ni", "Ni", "Ni", "Ni", "Ni", "Ni", "Ni", "Ni", "Ni", "Ni", "Ni", "Ni", "Ni", "Ni", "Ni", "Ni", "Ni", "Ni", "Ni", "Ni", "Ni", "Ni"], "cell": [[7.378801, 0.0, 0.0], [0.0, 7.378801, 0.0], [0.0, 0.0, 19.057389]], "positions": [[3.07619, 4.961261, 14.381821], [4.306753, 1.286321, 15.430987], [3.075576, 3.273354, 15.927424], [4.305481, 5.394085, 16.427023], [3.076505, 7.397507, 17.064136], [4.305437, 2.078527, 17.685321], [3.075718, 4.14902, 18.204668], [4.306178, 6.183025, 18.797769], [0.614874, 0.843795, 0.333036], [1.845874, 2.918882, 0.898474], [0.615269, 4.958034, 1.478897], [1.845874, 7.002954, 2.061646], [0.613277, 1.677517, 2.613951], [1.845874, 3.739889, 3.222021], [0.6282, 5.762988, 3.801536], [1.845874, 0.47434, 4.372376], [1.845874, 6.948946, 13.897288], [3.075322, 1.67506, 13.384525], [1.845874, 3.683919, 12.759391], [3.078895, 5.743763, 12.135272], [1.845874, 0.428589, 11.608627], [3.066292, 2.466656, 11.030637], [1.845874, 4.50563, 10.432175], [3.079933, 6.578424, 9.859481], [1.845874, 1.21837, 9.262477], [3.060866, 3.253603, 8.701027], [1.845874, 5.350211, 8.164352], [3.075512, 0.008885, 7.506143], [1.845874, 2.010232, 6.901147], [3.042209, 4.132988, 6.42978], [1.845874, 6.102981, 5.876646], [3.072619, 2.469461, 4.857663], [5.535275, 4.959032, 14.385473], [6.763797, 1.286321, 15.430987], [5.535275, 3.274442, 15.931146], [6.765069, 5.394085, 16.427023], [5.535275, 7.398191, 17.066562], [6.765113, 2.078527, 17.685321], [5.535275, 4.149775, 18.206137], [6.764372, 6.183025, 18.797769], [3.076875, 0.843795, 0.333036], [4.306384, 2.919131, 0.901495], [3.076479, 4.958034, 1.478897], [4.306548, 6.998368, 2.076749], [3.078471, 1.677517, 2.613951], [4.307057, 3.740567, 3.229193], [3.063548, 5.762988, 3.801536], [4.306058, 0.465773, 4.410176], [4.306072, 6.950774, 13.896348], [5.535275, 1.675339, 13.38091], [4.307188, 3.680635, 12.755712], [5.535275, 5.737009, 12.146874], [4.307223, 0.43164, 11.60677], [5.535275, 2.459167, 11.01588], [4.306159, 4.497923, 10.427119], [5.535275, 6.577719, 9.855108], [4.299492, 1.231064, 9.274019], [5.535275, 3.261115, 8.694638], [4.298917, 5.327263, 8.159901], [5.535275, 0.057457, 7.354509], [4.274859, 2.079822, 6.915989], [5.535275, 4.124546, 6.425317], [4.280894, 6.023432, 5.845845], [5.535275, 2.451775, 4.869972], [0.615558, 4.961261, 14.381821], [1.845874, 1.284553, 15.431242], [0.616173, 3.273354, 15.927424], [1.845874, 5.394024, 16.422657], [0.615243, 7.397507, 17.064136], [1.845874, 2.077919, 17.683706], [0.61603, 4.14902, 18.204668], [1.845874, 6.181875, 18.792169], [5.535275, 0.843951, 0.337358], [6.764166, 2.919131, 0.901495], [5.535275, 4.956781, 1.482421], [6.764001, 6.998368, 2.076749], [5.535275, 1.676355, 2.621613], [6.763492, 3.740567, 3.229193], [5.535275, 5.756247, 3.816619], [6.764492, 0.465773, 4.410176], [6.764477, 6.950774, 13.896348], [0.616427, 1.67506, 13.384525], [6.763361, 3.680635, 12.755712], [0.612854, 5.743763, 12.135272], [6.763326, 0.43164, 11.60677], [0.625457, 2.466656, 11.030637], [6.764391, 4.497923, 10.427119], [0.611815, 6.578424, 9.859481], [6.771057, 1.231064, 9.274019], [0.630882, 3.253603, 8.701027], [6.771633, 5.327263, 8.159901], [0.616236, 0.008885, 7.506143], [6.79569, 2.079822, 6.915989], [0.649539, 4.132988, 6.42978], [6.789656, 6.023432, 5.845845], [0.619129, 2.469461, 4.857663]]}}, {"cell": "clean Σ5(100) twist boundary", "dft_version": "0.2.0", "k_mesh": [4, 4, 2], "energy_eV": -584519.1276178955, "stress_GPa": [[1.8382, 0.0, -0.0], [0.0, 1.8382, -0.0], [-0.0, -0.0, 0.2944]], "total_site_moment_bohr_magnetons": 81.76, "start_made_by": "relaxation in the learned potential PET-OMat", "start_angstrom": {"symbols": ["Ni", "Ni", "Ni", "Ni", "Ni", "Ni", "Ni", "Ni", "Ni", "Ni", "Ni", "Ni", "Ni", "Ni", "Ni", "Ni", "Ni", "Ni", "Ni", "Ni", "Ni", "Ni", "Ni", "Ni", "Ni", "Ni", "Ni", "Ni", "Ni", "Ni", "Ni", "Ni", "Ni", "Ni", "Ni", "Ni", "Ni", "Ni", "Ni", "Ni", "Ni", "Ni", "Ni", "Ni", "Ni", "Ni", "Ni", "Ni", "Ni", "Ni", "Ni", "Ni", "Ni", "Ni", "Ni", "Ni", "Ni", "Ni", "Ni", "Ni", "Ni", "Ni", "Ni", "Ni", "Ni", "Ni", "Ni", "Ni", "Ni", "Ni", "Ni", "Ni", "Ni", "Ni", "Ni", "Ni", "Ni", "Ni", "Ni", "Ni", "Ni", "Ni", "Ni", "Ni", "Ni", "Ni", "Ni", "Ni", "Ni", "Ni", "Ni", "Ni", "Ni", "Ni", "Ni", "Ni", "Ni", "Ni", "Ni", "Ni"], "cell": [[7.378801, -2.4596, 0.0], [2.4596, 7.378801, 0.0], [0.0, 0.0, 17.910358]], "positions": [[7.440753, 2.481685, 14.490384], [2.401467, 2.464454, 14.490384], [2.470125, 4.872627, 14.490384], [4.92111, 2.47307, 14.270208], [7.372094, 0.073512, 14.490384], [8.627154, 3.716359, 16.165516], [3.704799, 3.686226, 16.165516], [6.13742, 1.259913, 16.165516], [1.215066, 1.22978, 16.165516], [8.61051, 1.243269, 16.227133], [7.38071, -2.446131, 0.010575], [7.368825, 0.003515, 0.010575], [7.370756, 2.484954, 0.010575], [2.471463, 2.461185, 0.010575], [2.473394, 4.942624, 0.010575], [1.215066, 1.22978, 1.765991], [8.61051, 1.243269, 1.704374], [8.627154, 3.716359, 1.765991], [3.704799, 3.686226, 1.765991], [6.13742, 1.259913, 1.765991], [2.401467, 2.464454, 3.441123], [2.470125, 4.872627, 3.441123], [7.38071, -2.446131, 3.661299], [7.372094, 0.073512, 3.441123], [7.440753, 2.481685, 3.441123], [2.750388, 5.713415, 12.396301], [7.091832, -0.767276, 12.396301], [6.599965, 2.761948, 12.396301], [8.61051, 1.243269, 12.616478], [3.242254, 2.184191, 12.396301], [6.909568, 1.00253, 10.72117], [1.472448, 2.001927, 10.72117], [8.369771, 2.944212, 10.72117], [2.932652, 3.943609, 10.72117], [7.38071, -2.446131, 10.659552], [8.61051, 1.243269, 8.965753], [3.184296, 2.223574, 8.965753], [2.711005, 5.655456, 8.965753], [7.131214, -0.709317, 8.965753], [6.657924, 2.722565, 8.965753], [2.932652, 3.943609, 7.210337], [4.92111, 2.47307, 7.271954], [6.909568, 1.00253, 7.210337], [1.472448, 2.001927, 7.210337], [8.369771, 2.944212, 7.210337], [7.091832, -0.767276, 5.535205], [6.599965, 2.761948, 5.535205], [8.61051, 1.243269, 5.315029], [3.242254, 2.184191, 5.535205], [2.750388, 5.713415, 5.535205], [2.521552, 0.022085, 14.490384], [7.320667, 4.924054, 14.490384], [4.929725, -0.046574, 14.490384], [7.38071, -2.446131, 14.270208], [4.912494, 4.992713, 14.490384], [3.707953, 1.256759, 16.165516], [6.164399, -1.232974, 16.165516], [3.67782, 6.179113, 16.165516], [6.134266, 3.68938, 16.165516], [3.69131, -1.216331, 16.227133], [4.92111, 2.47307, 0.010575], [4.909225, 4.922716, 0.010575], [2.451556, 0.025354, 0.010575], [7.390664, 4.920785, 0.010575], [4.932995, 0.023423, 0.010575], [6.134266, 3.68938, 1.765991], [3.69131, -1.216331, 1.704374], [3.707953, 1.256759, 1.765991], [6.164399, -1.232974, 1.765991], [3.67782, 6.179113, 1.765991], [7.320667, 4.924054, 3.441123], [4.929725, -0.046574, 3.441123], [4.92111, 2.47307, 3.661299], [4.912494, 4.992713, 3.441123], [2.521552, 0.022085, 3.441123], [5.209988, 0.794214, 12.396301], [4.632232, 4.151925, 12.396301], [1.680764, 0.302347, 12.396301], [3.69131, -1.216331, 12.616478], [8.161455, 4.643792, 12.396301], [4.449968, 5.921731, 10.72117], [6.391649, 4.461528, 10.72117], [3.450571, 0.484611, 10.72117], [5.392252, -0.975592, 10.72117], [4.92111, 2.47307, 10.659552], [3.69131, -1.216331, 8.965753], [8.103496, 4.683174, 8.965753], [5.170605, 0.736255, 8.965753], [4.671614, 4.209884, 8.965753], [1.738723, 0.262965, 8.965753], [5.392252, -0.975592, 7.210337], [7.38071, -2.446131, 7.271954], [4.449968, 5.921731, 7.210337], [6.391649, 4.461528, 7.210337], [3.450571, 0.484611, 7.210337], [4.632232, 4.151925, 5.535205], [1.680764, 0.302347, 5.535205], [3.69131, -1.216331, 5.315029], [8.161455, 4.643792, 5.535205], [5.209988, 0.794214, 5.535205]]}, "relaxed_by_dft_angstrom": {"symbols": ["Ni", "Ni", "Ni", "Ni", "Ni", "Ni", "Ni", "Ni", "Ni", "Ni", "Ni", "Ni", "Ni", "Ni", "Ni", "Ni", "Ni", "Ni", "Ni", "Ni", "Ni", "Ni", "Ni", "Ni", "Ni", "Ni", "Ni", "Ni", "Ni", "Ni", "Ni", "Ni", "Ni", "Ni", "Ni", "Ni", "Ni", "Ni", "Ni", "Ni", "Ni", "Ni", "Ni", "Ni", "Ni", "Ni", "Ni", "Ni", "Ni", "Ni", "Ni", "Ni", "Ni", "Ni", "Ni", "Ni", "Ni", "Ni", "Ni", "Ni", "Ni", "Ni", "Ni", "Ni", "Ni", "Ni", "Ni", "Ni", "Ni", "Ni", "Ni", "Ni", "Ni", "Ni", "Ni", "Ni", "Ni", "Ni", "Ni", "Ni", "Ni", "Ni", "Ni", "Ni", "Ni", "Ni", "Ni", "Ni", "Ni", "Ni", "Ni", "Ni", "Ni", "Ni", "Ni", "Ni", "Ni", "Ni", "Ni", "Ni"], "cell": [[7.378801, -2.4596, 0.0], [2.4596, 7.378801, 0.0], [0.0, 0.0, 17.910358]], "positions": [[7.438631, 2.476388, 14.48722], [2.403589, 2.469751, 14.48722], [2.464828, 4.874749, 14.48722], [4.92111, 2.47307, 14.270593], [7.377391, 0.07139, 14.48722], [8.626785, 3.713868, 16.164908], [3.702307, 3.686595, 16.164908], [6.139912, 1.259544, 16.164908], [1.215434, 1.232271, 16.164908], [8.61051, 1.24327, 16.226609], [7.38071, -2.446131, 0.010574], [7.368129, 0.004478, 0.010574], [7.371718, 2.485651, 0.010574], [2.470501, 2.460488, 0.010574], [2.474091, 4.941661, 0.010574], [1.215434, 1.232271, 1.766598], [8.61051, 1.24327, 1.704898], [8.626785, 3.713868, 1.766598], [3.702307, 3.686595, 1.766598], [6.139912, 1.259544, 1.766598], [2.403589, 2.469751, 3.444287], [2.464828, 4.874749, 3.444287], [7.38071, -2.446131, 3.660914], [7.377391, 0.07139, 3.444287], [7.438631, 2.476388, 3.444287], [2.744877, 5.714895, 12.399466], [7.097343, -0.768756, 12.399466], [6.598485, 2.756437, 12.399466], [8.61051, 1.24327, 12.616093], [3.243735, 2.189702, 12.399466], [6.907353, 1.003731, 10.721777], [1.471248, 1.999712, 10.721777], [8.370971, 2.946427, 10.721777], [2.934866, 3.942408, 10.721777], [7.38071, -2.446131, 10.660077], [8.61051, 1.24327, 8.965753], [3.184647, 2.222439, 8.965753], [2.71214, 5.655807, 8.965753], [7.13008, -0.709668, 8.965753], [6.657572, 2.7237, 8.965753], [2.934866, 3.942408, 7.209729], [4.92111, 2.47307, 7.27143], [6.907353, 1.003731, 7.209729], [1.471248, 1.999712, 7.209729], [8.370971, 2.946427, 7.209729], [7.097343, -0.768756, 5.532041], [6.598485, 2.756437, 5.532041], [8.61051, 1.24327, 5.315414], [3.243735, 2.189702, 5.532041], [2.744877, 5.714895, 5.532041], [2.51943, 0.016788, 14.48722], [7.322789, 4.929351, 14.48722], [4.924429, -0.044452, 14.48722], [7.38071, -2.446131, 14.270593], [4.917791, 4.990591, 14.48722], [3.707585, 1.254267, 16.164908], [6.161908, -1.232606, 16.164908], [3.680312, 6.178745, 16.164908], [6.134635, 3.691872, 16.164908], [3.69131, -1.216331, 16.226609], [4.92111, 2.47307, 0.010574], [4.908528, 4.923678, 0.010574], [2.452518, 0.026051, 0.010574], [7.389702, 4.920088, 0.010574], [4.933691, 0.022461, 0.010574], [6.134635, 3.691872, 1.766598], [3.69131, -1.216331, 1.704898], [3.707585, 1.254267, 1.766598], [6.161908, -1.232606, 1.766598], [3.680312, 6.178745, 1.766598], [7.322789, 4.929351, 3.444287], [4.924429, -0.044452, 3.444287], [4.92111, 2.47307, 3.660914], [4.917791, 4.990591, 3.444287], [2.51943, 0.016788, 3.444287], [5.204477, 0.795695, 12.399466], [4.637742, 4.150444, 12.399466], [1.679284, 0.296837, 12.399466], [3.69131, -1.216331, 12.616093], [8.162935, 4.649302, 12.399466], [4.447753, 5.922931, 10.721777], [6.390448, 4.459313, 10.721777], [3.451771, 0.486826, 10.721777], [5.394467, -0.976792, 10.721777], [4.92111, 2.47307, 10.660077], [3.69131, -1.216331, 8.965753], [8.103848, 4.68204, 8.965753], [5.17174, 0.736607, 8.965753], [4.670479, 4.209532, 8.965753], [1.738372, 0.264099, 8.965753], [5.394467, -0.976792, 7.209729], [7.38071, -2.446131, 7.27143], [4.447753, 5.922931, 7.209729], [6.390448, 4.459313, 7.209729], [3.451771, 0.486826, 7.209729], [4.637742, 4.150444, 5.532041], [1.679284, 0.296837, 5.532041], [3.69131, -1.216331, 5.315414], [8.162935, 4.649302, 5.532041], [5.204477, 0.795695, 5.532041]]}}, {"cell": "Σ5(100) twist boundary with one Ti", "site": "in place of one Ni, 0.0 Å from site 2, 12 neighbours at 2.56–2.59 Å and the next at 3.39, -0.4 µB", "energy_from_the_grain_eV": -0.401, "dft_version": "0.2.0", "k_mesh": [4, 4, 2], "energy_eV": -581179.7693011519, "stress_GPa": [[1.2634, -0.0, -0.0], [-0.0, 1.2634, 0.0], [-0.0, 0.0, -0.4714]], "total_site_moment_bohr_magnetons": 78.25, "start_made_by": "relaxation in the learned potential PET-OMat", "start_angstrom": {"symbols": ["Ni", "Ni", "Ni", "Ti", "Ni", "Ni", "Ni", "Ni", "Ni", "Ni", "Ni", "Ni", "Ni", "Ni", "Ni", "Ni", "Ni", "Ni", "Ni", "Ni", "Ni", "Ni", "Ni", "Ni", "Ni", "Ni", "Ni", "Ni", "Ni", "Ni", "Ni", "Ni", "Ni", "Ni", "Ni", "Ni", "Ni", "Ni", "Ni", "Ni", "Ni", "Ni", "Ni", "Ni", "Ni", "Ni", "Ni", "Ni", "Ni", "Ni", "Ni", "Ni", "Ni", "Ni", "Ni", "Ni", "Ni", "Ni", "Ni", "Ni", "Ni", "Ni", "Ni", "Ni", "Ni", "Ni", "Ni", "Ni", "Ni", "Ni", "Ni", "Ni", "Ni", "Ni", "Ni", "Ni", "Ni", "Ni", "Ni", "Ni", "Ni", "Ni", "Ni", "Ni", "Ni", "Ni", "Ni", "Ni", "Ni", "Ni", "Ni", "Ni", "Ni", "Ni", "Ni", "Ni", "Ni", "Ni", "Ni", "Ni"], "cell": [[7.378801, -2.4596, 0.0], [2.4596, 7.378801, 0.0], [0.0, 0.0, 17.910358]], "positions": [[7.473945, 2.47332, 14.499523], [2.369708, 2.479756, 14.499523], [2.507798, 4.864909, 14.481444], [4.921827, 2.476538, 14.27645], [7.335855, 0.088168, 14.481444], [8.638213, 3.713289, 16.175708], [3.700142, 3.698469, 16.194191], [6.143511, 1.254608, 16.194191], [1.20544, 1.239787, 16.175708], [8.611227, 1.246738, 16.242743], [7.381427, -2.442662, 0.026172], [7.376425, -0.002719, 0.033639], [7.375299, 2.48908, 0.026113], [2.468354, 2.463996, 0.026113], [2.467229, 4.955796, 0.033639], [1.218141, 1.233036, 1.783621], [8.611227, 1.246738, 1.71733], [8.625512, 3.72004, 1.783621], [3.702557, 3.689485, 1.775523], [6.141097, 1.263591, 1.775523], [2.405537, 2.473566, 3.452553], [2.466179, 4.877096, 3.452544], [7.381427, -2.442662, 3.674081], [7.377473, 0.075981, 3.452544], [7.438116, 2.479511, 3.452553], [2.746526, 5.720564, 12.393773], [7.097128, -0.767488, 12.393773], [6.61305, 2.755165, 12.387454], [8.611227, 1.246738, 12.612026], [3.230605, 2.197912, 12.387454], [6.908771, 1.006413, 10.715786], [1.456248, 2.000863, 10.70538], [8.387406, 2.952213, 10.70538], [2.934882, 3.946664, 10.715786], [7.381427, -2.442662, 10.65268], [8.611227, 1.246738, 8.961959], [3.186815, 2.226836, 8.967254], [2.716849, 5.659215, 8.957349], [7.126804, -0.706139, 8.957349], [6.656837, 2.726241, 8.967254], [2.935976, 3.944421, 7.210458], [4.921827, 2.476538, 7.273638], [6.907677, 1.008655, 7.210458], [1.47307, 2.003512, 7.211204], [8.370584, 2.949565, 7.211204], [7.098469, -0.764458, 5.536856], [6.598323, 2.760444, 5.536213], [8.611227, 1.246738, 5.320693], [3.245332, 2.192632, 5.536213], [2.745185, 5.717535, 5.536856], [2.533456, 0.062509, 14.481444], [7.310197, 4.890567, 14.481444], [4.91861, -0.07558, 14.499523], [7.381427, -2.442662, 14.274599], [4.925045, 5.028657, 14.499523], [3.699897, 1.254854, 16.194191], [6.158577, -1.239849, 16.175708], [3.685077, 6.192925, 16.175708], [6.143757, 3.698223, 16.194191], [3.692027, -1.212862, 16.242743], [4.921827, 2.476538, 0.023521], [4.909285, 4.930011, 0.026113], [2.442568, 0.021941, 0.033639], [7.401085, 4.931136, 0.033639], [4.934368, 0.023066, 0.026113], [6.134774, 3.695808, 1.775523], [3.692027, -1.212862, 1.71733], [3.708881, 1.257268, 1.775523], [6.165328, -1.227148, 1.783621], [3.678326, 6.180224, 1.783621], [7.322384, 4.932186, 3.452544], [4.924801, -0.039751, 3.452553], [4.921827, 2.476538, 3.66738], [4.918854, 4.992828, 3.452553], [2.521269, 0.020891, 3.452544], [5.200453, 0.785316, 12.387454], [4.6432, 4.167761, 12.387454], [1.6778, 0.301238, 12.393773], [3.692027, -1.212862, 12.612026], [8.165853, 4.651838, 12.393773], [4.446153, 5.942117, 10.70538], [6.391952, 4.463482, 10.715786], [3.4517, 0.489595, 10.715786], [5.397502, -0.989041, 10.70538], [4.921827, 2.476538, 10.664986], [3.692027, -1.212862, 8.961959], [8.104505, 4.681517, 8.957349], [5.171529, 0.741528, 8.967254], [4.672124, 4.211549, 8.967254], [1.73915, 0.27156, 8.957349], [5.394853, -0.972219, 7.211204], [7.381427, -2.442662, 7.268388], [4.448802, 5.925296, 7.211204], [6.38971, 4.462388, 7.210458], [3.453943, 0.490688, 7.210458], [4.637921, 4.153033, 5.536213], [1.680829, 0.299897, 5.536856], [3.692027, -1.212862, 5.320693], [8.162823, 4.653179, 5.536856], [5.205733, 0.800043, 5.536213]]}, "relaxed_by_dft_angstrom": {"symbols": ["Ni", "Ni", "Ni", "Ti", "Ni", "Ni", "Ni", "Ni", "Ni", "Ni", "Ni", "Ni", "Ni", "Ni", "Ni", "Ni", "Ni", "Ni", "Ni", "Ni", "Ni", "Ni", "Ni", "Ni", "Ni", "Ni", "Ni", "Ni", "Ni", "Ni", "Ni", "Ni", "Ni", "Ni", "Ni", "Ni", "Ni", "Ni", "Ni", "Ni", "Ni", "Ni", "Ni", "Ni", "Ni", "Ni", "Ni", "Ni", "Ni", "Ni", "Ni", "Ni", "Ni", "Ni", "Ni", "Ni", "Ni", "Ni", "Ni", "Ni", "Ni", "Ni", "Ni", "Ni", "Ni", "Ni", "Ni", "Ni", "Ni", "Ni", "Ni", "Ni", "Ni", "Ni", "Ni", "Ni", "Ni", "Ni", "Ni", "Ni", "Ni", "Ni", "Ni", "Ni", "Ni", "Ni", "Ni", "Ni", "Ni", "Ni", "Ni", "Ni", "Ni", "Ni", "Ni", "Ni", "Ni", "Ni", "Ni", "Ni"], "cell": [[7.378801, -2.4596, 0.0], [2.4596, 7.378801, 0.0], [0.0, 0.0, 17.910358]], "positions": [[7.479821, 2.470589, 14.49683], [2.363832, 2.482488, 14.49683], [2.520192, 4.862008, 14.484302], [4.921827, 2.476538, 14.27886], [7.323461, 0.091069, 14.484302], [8.639068, 3.712427, 16.175223], [3.696615, 3.702537, 16.200516], [6.147039, 1.25054, 16.200516], [1.204586, 1.240649, 16.175223], [8.611227, 1.246738, 16.240484], [7.381427, -2.442662, 0.025983], [7.378442, -0.003743, 0.035489], [7.375044, 2.489395, 0.026557], [2.468609, 2.463682, 0.026557], [2.465212, 4.95682, 0.035489], [1.21835, 1.23262, 1.782987], [8.611227, 1.246738, 1.716386], [8.625303, 3.720456, 1.782987], [3.701891, 3.688547, 1.77694], [6.141763, 1.26453, 1.77694], [2.404355, 2.472538, 3.453213], [2.465847, 4.876134, 3.452755], [7.381427, -2.442662, 3.674181], [7.377807, 0.076943, 3.452755], [7.439299, 2.480539, 3.453213], [2.740242, 5.718055, 12.394445], [7.103411, -0.764978, 12.394445], [6.612716, 2.75652, 12.379733], [8.611227, 1.246738, 12.612418], [3.230938, 2.196557, 12.379733], [6.910723, 1.00492, 10.714859], [1.455804, 1.999104, 10.705191], [8.38785, 2.953973, 10.705191], [2.93293, 3.948157, 10.714859], [7.381427, -2.442662, 10.654253], [8.611227, 1.246738, 8.962261], [3.186005, 2.226625, 8.9667], [2.715791, 5.658725, 8.957928], [7.127862, -0.705649, 8.957928], [6.657649, 2.726452, 8.9667], [2.935288, 3.945249, 7.209864], [4.921827, 2.476538, 7.273317], [6.908365, 1.007827, 7.209864], [1.473028, 2.00345, 7.211115], [8.370626, 2.949626, 7.211115], [7.097747, -0.764441, 5.536486], [6.597976, 2.761216, 5.53626], [8.611227, 1.246738, 5.321331], [3.245678, 2.191861, 5.53626], [2.745907, 5.717517, 5.536486], [2.536357, 0.074904, 14.484302], [7.307296, 4.878173, 14.484302], [4.915878, -0.081456, 14.49683], [7.381427, -2.442662, 14.27456], [4.927776, 5.034533, 14.49683], [3.695828, 1.251326, 16.200516], [6.157716, -1.240703, 16.175223], [3.685938, 6.193779, 16.175223], [6.147825, 3.70175, 16.200516], [3.692027, -1.212862, 16.240484], [4.921827, 2.476538, 0.023387], [4.90897, 4.929756, 0.026557], [2.441545, 0.019923, 0.035489], [7.402108, 4.933153, 0.035489], [4.934683, 0.023321, 0.026557], [6.133835, 3.696474, 1.77694], [3.692027, -1.212862, 1.716386], [3.709818, 1.256602, 1.77694], [6.165745, -1.226938, 1.782987], [3.677909, 6.180015, 1.782987], [7.321422, 4.932518, 3.452755], [4.925827, -0.040934, 3.453213], [4.921827, 2.476538, 3.668843], [4.917826, 4.99401, 3.453213], [2.522231, 0.020558, 3.452755], [5.201808, 0.785649, 12.379733], [4.641845, 4.167427, 12.379733], [1.68031, 0.294954, 12.394445], [3.692027, -1.212862, 12.612418], [8.163343, 4.658123, 12.394445], [4.444392, 5.942561, 10.705191], [6.393445, 4.465435, 10.714859], [3.450208, 0.487642, 10.714859], [5.399261, -0.989485, 10.705191], [4.921827, 2.476538, 10.660007], [3.692027, -1.212862, 8.962261], [8.104014, 4.682574, 8.957928], [5.17174, 0.740716, 8.9667], [4.671913, 4.21236, 8.9667], [1.73964, 0.270503, 8.957928], [5.394915, -0.972261, 7.211115], [7.381427, -2.442662, 7.269028], [4.448739, 5.925337, 7.211115], [6.390538, 4.463077, 7.209864], [3.453116, 0.49, 7.209864], [4.637149, 4.152687, 5.53626], [1.680848, 0.300618, 5.536486], [3.692027, -1.212862, 5.321331], [8.162806, 4.652459, 5.536486], [5.206504, 0.800389, 5.53626]]}}, {"cell": "Σ5(100) twist boundary with one Ti", "site": "in place of one Ni, 0.2 Å from site 1, with like sites only 2.27 Å apart, 11 neighbours at 2.25–2.87 Å and the next at 3.23, -0.3 µB", "energy_from_the_grain_eV": -0.302, "dft_version": "0.2.0", "k_mesh": [4, 4, 2], "energy_eV": -581179.6707924735, "stress_GPa": [[1.3271, 0.07, -0.304], [0.07, 1.1904, -0.1764], [-0.304, -0.1764, -0.4017]], "total_site_moment_bohr_magnetons": 78.22, "start_made_by": "relaxation in the learned potential PET-OMat", "start_angstrom": {"symbols": ["Ni", "Ni", "Ni", "Ni", "Ni", "Ni", "Ni", "Ni", "Ni", "Ni", "Ni", "Ni", "Ni", "Ni", "Ni", "Ni", "Ni", "Ni", "Ni", "Ni", "Ni", "Ni", "Ni", "Ni", "Ni", "Ni", "Ti", "Ni", "Ni", "Ni", "Ni", "Ni", "Ni", "Ni", "Ni", "Ni", "Ni", "Ni", "Ni", "Ni", "Ni", "Ni", "Ni", "Ni", "Ni", "Ni", "Ni", "Ni", "Ni", "Ni", "Ni", "Ni", "Ni", "Ni", "Ni", "Ni", "Ni", "Ni", "Ni", "Ni", "Ni", "Ni", "Ni", "Ni", "Ni", "Ni", "Ni", "Ni", "Ni", "Ni", "Ni", "Ni", "Ni", "Ni", "Ni", "Ni", "Ni", "Ni", "Ni", "Ni", "Ni", "Ni", "Ni", "Ni", "Ni", "Ni", "Ni", "Ni", "Ni", "Ni", "Ni", "Ni", "Ni", "Ni", "Ni", "Ni", "Ni", "Ni", "Ni", "Ni"], "cell": [[7.378801, -2.4596, 0.0], [2.4596, 7.378801, 0.0], [0.0, 0.0, 17.910358]], "positions": [[7.484155, 2.533028, 14.468675], [2.441867, 2.498368, 14.515225], [2.523352, 4.883257, 14.487353], [4.933121, 2.484534, 14.280563], [7.442806, 0.102913, 14.568143], [8.681039, 3.739724, 16.178848], [3.759497, 3.712444, 16.178335], [6.18271, 1.312448, 16.182149], [1.279257, 1.246016, 16.189377], [8.677653, 1.298767, 16.253935], [7.436392, -2.420445, 0.021577], [7.420947, 0.039736, 0.015335], [7.419058, 2.519436, 0.022856], [2.519751, 2.489348, 0.0239], [2.531408, 4.975433, 0.028749], [1.263321, 1.257719, 1.773411], [8.654988, 1.277056, 1.711968], [8.673895, 3.740299, 1.775155], [3.752812, 3.713541, 1.771021], [6.189764, 1.288061, 1.778988], [2.447701, 2.506017, 3.432582], [2.516006, 4.893833, 3.451334], [7.405348, -2.433598, 3.661025], [7.42808, 0.089773, 3.444974], [7.483794, 2.513244, 3.468718], [2.72585, 5.71708, 12.388729], [6.989364, -0.781162, 12.538184], [6.525287, 2.671333, 12.397373], [8.588738, 1.270171, 12.617507], [3.143475, 2.200516, 12.391221], [6.841381, 0.978149, 10.714285], [1.406742, 1.987387, 10.726301], [8.322346, 2.910074, 10.700199], [2.888881, 3.930782, 10.710648], [7.331281, -2.465861, 10.660328], [8.556793, 1.21522, 8.960215], [3.139082, 2.206906, 8.945527], [2.667873, 5.627107, 8.952018], [7.078291, -0.731765, 8.971013], [6.603159, 2.713298, 8.950389], [2.88852, 3.92121, 7.204192], [4.874712, 2.459697, 7.26436], [6.861958, 0.98047, 7.209219], [1.419419, 1.978419, 7.202221], [8.32363, 2.925312, 7.213849], [7.040859, -0.780168, 5.511946], [6.557619, 2.727981, 5.536365], [8.589242, 1.232251, 5.318404], [3.198485, 2.164352, 5.533733], [2.692742, 5.706218, 5.548843], [2.583286, 0.049799, 14.470133], [7.400535, 4.99542, 14.514643], [4.996014, -0.002079, 14.495285], [7.442303, -2.473611, 14.318092], [4.981192, 5.007504, 14.487517], [3.751901, 1.282708, 16.179966], [6.215854, -1.201762, 16.1955], [3.74776, 6.191094, 16.178542], [6.189853, 3.729482, 16.167938], [3.743859, -1.17766, 16.232334], [4.972183, 2.505957, 0.023423], [4.966001, 4.952809, 0.023116], [2.505233, 0.049905, 0.02515], [7.438418, 4.949334, 0.01985], [4.98393, 0.05637, 0.01995], [6.182767, 3.717454, 1.777209], [3.738226, -1.183205, 1.714277], [3.755714, 1.279282, 1.774291], [6.211887, -1.204037, 1.764186], [3.730383, 6.206344, 1.781758], [7.369054, 4.966454, 3.43208], [4.978855, -0.026146, 3.450207], [4.944745, 2.483109, 3.663592], [4.968864, 5.010419, 3.447127], [2.566964, 0.0541, 3.468351], [5.064289, 0.803752, 12.364851], [4.59278, 4.132494, 12.415517], [1.669294, 0.24924, 12.390134], [3.721472, -1.257797, 12.619487], [8.114974, 4.534663, 12.414535], [4.416908, 5.894609, 10.711746], [6.345452, 4.416615, 10.726079], [3.388532, 0.473277, 10.693434], [5.337825, -1.012122, 10.717653], [4.853525, 2.462451, 10.644459], [3.630796, -1.244127, 8.950223], [8.054483, 4.66071, 8.963652], [5.121518, 0.715639, 8.959371], [4.624927, 4.190593, 8.955424], [1.681368, 0.247517, 8.961505], [5.350484, -0.996639, 7.210601], [7.329023, -2.457771, 7.269952], [4.400578, 5.904235, 7.201856], [6.344204, 4.442551, 7.196237], [3.402422, 0.465865, 7.213206], [4.58381, 4.138204, 5.510526], [1.635967, 0.273876, 5.532388], [3.672558, -1.227018, 5.320168], [8.121041, 4.621441, 5.530347], [5.150214, 0.7846, 5.548615]]}, "relaxed_by_dft_angstrom": {"symbols": ["Ni", "Ni", "Ni", "Ni", "Ni", "Ni", "Ni", "Ni", "Ni", "Ni", "Ni", "Ni", "Ni", "Ni", "Ni", "Ni", "Ni", "Ni", "Ni", "Ni", "Ni", "Ni", "Ni", "Ni", "Ni", "Ni", "Ti", "Ni", "Ni", "Ni", "Ni", "Ni", "Ni", "Ni", "Ni", "Ni", "Ni", "Ni", "Ni", "Ni", "Ni", "Ni", "Ni", "Ni", "Ni", "Ni", "Ni", "Ni", "Ni", "Ni", "Ni", "Ni", "Ni", "Ni", "Ni", "Ni", "Ni", "Ni", "Ni", "Ni", "Ni", "Ni", "Ni", "Ni", "Ni", "Ni", "Ni", "Ni", "Ni", "Ni", "Ni", "Ni", "Ni", "Ni", "Ni", "Ni", "Ni", "Ni", "Ni", "Ni", "Ni", "Ni", "Ni", "Ni", "Ni", "Ni", "Ni", "Ni", "Ni", "Ni", "Ni", "Ni", "Ni", "Ni", "Ni", "Ni", "Ni", "Ni", "Ni", "Ni"], "cell": [[7.378801, -2.4596, 0.0], [2.4596, 7.378801, 0.0], [0.0, 0.0, 17.910358]], "positions": [[7.491138, 2.537351, 14.461447], [2.446272, 2.508083, 14.517366], [2.532068, 4.893683, 14.487644], [4.93939, 2.49106, 14.279815], [7.448815, 0.093633, 14.576619], [8.686545, 3.739322, 16.179218], [3.765605, 3.716187, 16.177273], [6.187375, 1.317401, 16.181257], [1.29011, 1.248812, 16.195237], [8.683541, 1.304066, 16.251723], [7.442784, -2.417644, 0.022746], [7.426918, 0.043646, 0.016771], [7.422579, 2.519539, 0.022323], [2.525413, 2.492922, 0.023413], [2.536468, 4.979281, 0.027727], [1.269907, 1.260957, 1.772401], [8.661784, 1.283083, 1.711452], [8.679776, 3.742867, 1.776096], [3.759907, 3.716099, 1.768909], [6.195123, 1.290437, 1.779757], [2.454015, 2.513104, 3.429096], [2.52627, 4.896223, 3.450723], [7.411136, -2.431672, 3.659592], [7.436847, 0.09197, 3.444409], [7.49054, 2.518926, 3.471679], [2.72093, 5.720105, 12.385418], [6.965619, -0.780124, 12.554789], [6.515575, 2.658099, 12.393855], [8.585493, 1.27057, 12.613232], [3.131028, 2.194033, 12.390257], [6.836416, 0.976983, 10.705993], [1.406784, 1.985549, 10.726402], [8.316476, 2.906469, 10.692334], [2.885136, 3.929757, 10.710843], [7.322456, -2.471262, 10.662428], [8.551047, 1.209373, 8.959686], [3.135365, 2.204809, 8.944091], [2.663089, 5.621719, 8.949996], [7.075936, -0.735007, 8.971408], [6.5972, 2.712278, 8.947953], [2.881457, 3.916798, 7.202465], [4.867616, 2.457496, 7.264082], [6.858703, 0.977117, 7.20798], [1.415433, 1.972892, 7.20015], [8.318905, 2.922659, 7.217553], [7.032648, -0.78293, 5.505221], [6.552849, 2.72339, 5.536576], [8.585596, 1.229605, 5.318567], [3.191146, 2.155273, 5.531861], [2.682562, 5.704394, 5.551095], [2.595433, 0.061258, 14.469962], [7.412293, 5.003683, 14.516436], [5.009822, 0.004288, 14.499998], [7.449101, -2.469196, 14.328357], [4.989369, 5.016031, 14.485356], [3.758005, 1.288593, 16.180527], [6.221516, -1.199833, 16.202997], [3.754722, 6.192974, 16.179481], [6.196859, 3.733441, 16.165649], [3.749446, -1.170146, 16.232718], [4.977714, 2.511349, 0.022535], [4.972096, 4.956497, 0.023355], [2.511457, 0.050431, 0.027261], [7.442565, 4.948901, 0.018814], [4.989053, 0.059961, 0.020729], [6.189386, 3.719918, 1.77749], [3.744467, -1.177833, 1.715657], [3.761793, 1.283511, 1.775187], [6.217536, -1.202913, 1.762611], [3.735978, 6.208381, 1.783584], [7.375973, 4.971774, 3.430499], [4.989622, -0.024111, 3.450254], [4.94956, 2.485435, 3.662268], [4.978437, 5.014102, 3.448102], [2.575668, 0.062093, 3.473468], [5.049743, 0.80299, 12.361619], [4.580837, 4.129723, 12.420171], [1.668608, 0.240441, 12.392493], [3.724215, -1.26189, 12.619653], [8.098353, 4.507661, 12.411554], [4.409013, 5.892442, 10.709728], [6.338376, 4.412594, 10.725052], [3.380312, 0.468748, 10.692373], [5.325975, -1.016774, 10.714413], [4.845283, 2.456823, 10.64348], [3.620091, -1.246647, 8.948768], [8.04917, 4.661228, 8.964387], [5.11686, 0.711015, 8.958928], [4.620334, 4.187414, 8.955174], [1.674176, 0.244065, 8.962335], [5.344782, -0.998504, 7.209298], [7.320172, -2.458506, 7.269863], [4.393168, 5.900264, 7.201553], [6.339146, 4.438653, 7.195819], [3.398019, 0.461755, 7.216179], [4.573478, 4.135237, 5.505052], [1.629356, 0.265259, 5.533259], [3.668786, -1.228987, 5.322094], [8.112918, 4.615816, 5.531546], [5.143843, 0.78304, 5.550733]]}}, {"cell": "Σ5(100) twist boundary with one Ti", "site": "in place of one Ni, 0.1 Å from site 3, with like sites only 2.43 Å apart, 12 neighbours at 2.43–2.57 Å and the next at 3.41, -0.3 µB", "energy_from_the_grain_eV": -0.173, "dft_version": "0.2.0", "k_mesh": [4, 4, 2], "energy_eV": -581179.5420421343, "stress_GPa": [[1.0794, 0.0019, 0.1329], [0.0019, 1.1727, 0.2726], [0.1329, 0.2726, -0.408]], "total_site_moment_bohr_magnetons": 78.25, "start_made_by": "relaxation in the learned potential PET-OMat", "start_angstrom": {"symbols": ["Ni", "Ni", "Ni", "Ni", "Ni", "Ni", "Ni", "Ni", "Ni", "Ni", "Ni", "Ni", "Ni", "Ni", "Ni", "Ni", "Ni", "Ni", "Ni", "Ni", "Ni", "Ni", "Ni", "Ni", "Ni", "Ni", "Ni", "Ni", "Ni", "Ni", "Ni", "Ni", "Ni", "Ni", "Ni", "Ni", "Ni", "Ni", "Ni", "Ni", "Ni", "Ni", "Ni", "Ni", "Ni", "Ni", "Ni", "Ni", "Ni", "Ni", "Ni", "Ni", "Ni", "Ni", "Ni", "Ni", "Ni", "Ni", "Ni", "Ni", "Ni", "Ni", "Ni", "Ni", "Ni", "Ni", "Ni", "Ni", "Ni", "Ni", "Ni", "Ni", "Ni", "Ni", "Ni", "Ni", "Ni", "Ni", "Ni", "Ni", "Ni", "Ni", "Ti", "Ni", "Ni", "Ni", "Ni", "Ni", "Ni", "Ni", "Ni", "Ni", "Ni", "Ni", "Ni", "Ni", "Ni", "Ni", "Ni", "Ni"], "cell": [[7.378801, -2.4596, 0.0], [2.4596, 7.378801, 0.0], [0.0, 0.0, 17.910358]], "positions": [[7.404668, 2.417041, 14.510829], [2.357661, 2.409613, 14.491405], [2.436843, 4.835014, 14.489303], [4.900162, 2.467671, 14.293971], [7.343348, 0.028951, 14.506993], [8.597741, 3.668138, 16.176962], [3.670235, 3.64613, 16.171594], [6.109363, 1.219245, 16.180063], [1.185268, 1.18858, 16.183611], [8.58591, 1.196945, 16.236566], [7.351791, -2.486698, 0.019782], [7.340307, -0.035436, 0.019385], [7.34791, 2.44661, 0.01903], [2.447371, 2.420996, 0.017509], [2.446465, 4.90075, 0.019201], [1.192899, 1.196794, 1.766907], [8.59148, 1.202685, 1.708336], [8.602329, 3.679544, 1.775099], [3.675724, 3.649413, 1.774887], [6.112043, 1.223015, 1.765811], [2.377426, 2.424881, 3.462504], [2.441923, 4.846539, 3.447664], [7.368545, -2.458172, 3.659818], [7.354678, 0.042369, 3.435756], [7.411918, 2.429766, 3.428637], [2.769871, 5.738128, 12.423121], [7.129861, -0.728749, 12.392972], [6.63674, 2.85221, 12.421235], [8.597328, 1.272539, 12.622693], [3.268604, 2.296416, 12.423609], [6.910854, 1.071285, 10.722523], [1.4757, 2.051567, 10.719982], [8.400223, 2.995071, 10.72788], [2.944433, 3.96873, 10.719347], [7.441821, -2.420115, 10.661627], [8.629799, 1.292444, 8.960768], [3.210572, 2.274865, 8.95478], [2.737869, 5.692663, 8.959506], [7.159268, -0.665596, 8.95949], [6.689495, 2.777921, 8.961668], [2.953916, 3.998219, 7.195143], [4.952778, 2.513858, 7.265871], [6.9462, 1.051843, 7.190211], [1.498084, 2.042159, 7.211506], [8.396892, 2.99086, 7.196941], [7.125369, -0.733158, 5.53961], [6.623591, 2.809437, 5.511921], [8.622099, 1.267375, 5.309355], [3.269661, 2.238676, 5.541649], [2.774819, 5.751978, 5.509436], [2.48754, -0.039144, 14.515928], [7.299506, 4.86625, 14.484633], [4.892122, -0.08172, 14.498774], [7.345379, -2.476857, 14.307139], [4.890244, 4.954559, 14.508136], [3.679266, 1.215541, 16.170134], [6.129302, -1.274699, 16.175205], [3.650236, 6.13501, 16.180481], [6.107504, 3.652299, 16.180014], [3.669876, -1.26307, 16.237046], [4.89189, 2.433849, 0.017756], [4.881347, 4.884015, 0.01891], [2.430316, -0.013251, 0.017011], [7.36557, 4.880936, 0.020657], [4.905863, -0.016969, 0.017549], [6.109357, 3.656609, 1.76745], [3.671863, -1.254526, 1.710437], [3.683225, 1.218949, 1.775439], [6.135125, -1.269059, 1.776135], [3.65482, 6.143316, 1.766061], [7.293539, 4.883193, 3.460784], [4.903555, -0.073355, 3.454457], [4.905516, 2.458646, 3.659535], [4.89312, 4.962534, 3.438145], [2.494605, -0.027217, 3.435201], [5.284105, 0.860164, 12.46454], [4.674448, 4.202569, 12.388688], [1.677009, 0.35396, 12.447448], [3.710137, -1.220816, 12.642986], [8.211919, 4.709235, 12.39885], [4.46366, 5.94934, 10.725327], [6.436909, 4.536315, 10.717043], [3.492782, 0.530348, 10.783105], [5.453532, -0.930573, 10.721916], [4.964307, 2.545651, 10.663819], [3.724787, -1.178608, 8.949621], [8.144613, 4.725654, 8.96349], [5.211638, 0.790082, 8.951128], [4.696561, 4.253745, 8.958403], [1.759678, 0.302802, 8.948578], [5.420779, -0.932583, 7.207648], [7.397893, -2.410853, 7.255976], [4.472321, 5.964775, 7.202703], [6.420908, 4.490108, 7.201019], [3.478951, 0.529977, 7.210023], [4.664489, 4.184309, 5.540986], [1.706713, 0.349066, 5.52387], [3.699914, -1.191946, 5.319485], [8.189191, 4.702972, 5.532598], [5.230921, 0.829298, 5.520969]]}, "relaxed_by_dft_angstrom": {"symbols": ["Ni", "Ni", "Ni", "Ni", "Ni", "Ni", "Ni", "Ni", "Ni", "Ni", "Ni", "Ni", "Ni", "Ni", "Ni", "Ni", "Ni", "Ni", "Ni", "Ni", "Ni", "Ni", "Ni", "Ni", "Ni", "Ni", "Ni", "Ni", "Ni", "Ni", "Ni", "Ni", "Ni", "Ni", "Ni", "Ni", "Ni", "Ni", "Ni", "Ni", "Ni", "Ni", "Ni", "Ni", "Ni", "Ni", "Ni", "Ni", "Ni", "Ni", "Ni", "Ni", "Ni", "Ni", "Ni", "Ni", "Ni", "Ni", "Ni", "Ni", "Ni", "Ni", "Ni", "Ni", "Ni", "Ni", "Ni", "Ni", "Ni", "Ni", "Ni", "Ni", "Ni", "Ni", "Ni", "Ni", "Ni", "Ni", "Ni", "Ni", "Ni", "Ni", "Ti", "Ni", "Ni", "Ni", "Ni", "Ni", "Ni", "Ni", "Ni", "Ni", "Ni", "Ni", "Ni", "Ni", "Ni", "Ni", "Ni", "Ni"], "cell": [[7.378801, -2.4596, 0.0], [2.4596, 7.378801, 0.0], [0.0, 0.0, 17.910358]], "positions": [[7.404155, 2.410721, 14.512333], [2.351922, 2.394472, 14.48811], [2.436347, 4.826625, 14.487544], [4.899166, 2.460721, 14.295062], [7.34054, 0.023755, 14.510495], [8.596664, 3.663467, 16.176454], [3.667029, 3.639882, 16.169858], [6.108858, 1.215726, 16.182793], [1.180858, 1.180411, 16.18578], [8.585818, 1.189228, 16.235411], [7.348986, -2.492754, 0.020597], [7.337728, -0.04055, 0.01985], [7.346525, 2.443234, 0.018832], [2.445033, 2.416312, 0.017593], [2.44292, 4.895291, 0.019621], [1.189103, 1.191086, 1.767593], [8.589194, 1.195459, 1.70867], [8.599275, 3.674164, 1.775573], [3.672438, 3.644224, 1.776028], [6.109503, 1.218879, 1.764059], [2.372076, 2.415797, 3.465999], [2.439233, 4.841915, 3.450089], [7.365941, -2.463217, 3.65842], [7.349478, 0.035459, 3.433752], [7.410442, 2.420815, 3.427926], [2.771455, 5.745645, 12.425589], [7.131429, -0.718779, 12.389029], [6.641435, 2.857252, 12.422011], [8.604292, 1.275184, 12.620241], [3.276282, 2.312564, 12.426487], [6.913369, 1.077938, 10.727014], [1.474589, 2.058045, 10.717834], [8.400091, 3.001784, 10.727447], [2.945477, 3.973928, 10.71778], [7.447498, -2.412823, 10.663362], [8.633985, 1.299524, 8.961489], [3.209577, 2.283325, 8.950122], [2.737882, 5.701268, 8.95956], [7.161974, -0.659205, 8.959788], [6.692138, 2.78024, 8.961184], [2.956452, 4.006268, 7.193316], [4.956819, 2.519191, 7.267361], [6.949774, 1.056499, 7.185875], [1.501012, 2.048706, 7.213208], [8.397672, 2.995997, 7.197454], [7.12736, -0.728347, 5.542439], [6.625271, 2.817074, 5.50954], [8.624681, 1.269904, 5.311791], [3.276517, 2.246057, 5.541986], [2.778849, 5.756878, 5.507561], [2.483905, -0.050766, 14.520479], [7.299034, 4.858217, 14.483476], [4.893861, -0.083568, 14.500866], [7.344438, -2.480266, 14.308429], [4.887619, 4.943337, 14.513234], [3.675089, 1.207742, 16.170243], [6.127506, -1.279681, 16.173452], [3.648611, 6.129083, 16.182071], [6.105813, 3.647325, 16.180251], [3.668284, -1.271301, 16.238286], [4.888614, 2.42747, 0.016813], [4.878321, 4.877062, 0.019808], [2.427856, -0.018178, 0.017616], [7.364453, 4.876812, 0.021707], [4.90367, -0.022453, 0.016835], [6.106873, 3.651144, 1.76725], [3.669735, -1.26161, 1.710026], [3.679347, 1.213111, 1.774439], [6.132037, -1.273781, 1.777476], [3.651459, 6.13816, 1.764683], [7.289097, 4.874406, 3.464499], [4.899207, -0.078198, 3.454841], [4.903733, 2.45297, 3.657242], [4.889498, 4.955732, 3.434537], [2.490146, -0.036349, 3.433349], [5.284748, 0.864952, 12.468851], [4.680396, 4.21368, 12.384371], [1.676884, 0.370108, 12.455943], [3.713377, -1.211204, 12.646578], [8.213941, 4.719426, 12.39604], [4.458758, 5.949636, 10.7261], [6.436405, 4.544701, 10.71863], [3.497048, 0.538172, 10.781351], [5.463491, -0.927838, 10.717862], [4.970729, 2.555031, 10.661287], [3.727825, -1.174572, 8.947523], [8.143135, 4.730624, 8.964558], [5.215855, 0.797458, 8.947449], [4.698898, 4.25963, 8.960112], [1.75881, 0.305472, 8.942339], [5.42311, -0.928111, 7.21132], [7.400422, -2.405553, 7.2535], [4.474339, 5.969446, 7.203879], [6.422027, 4.494343, 7.198027], [3.480194, 0.534026, 7.20586], [4.666604, 4.190901, 5.543169], [1.711007, 0.359171, 5.521902], [3.700887, -1.188032, 5.319], [8.193567, 4.708316, 5.533842], [5.232932, 0.8304, 5.518387]]}}], "run_times": ["r²SCAN equation of state in the DFT code (1 atoms): 30 s on 16 vCPUs (AMD EPYC).", "vibrations with the learned potential PET-OMat (108 atoms): 71 s on 16 vCPUs (AMD EPYC).", "search for sites, and vibrations, with the learned potential PET-OMat, 4 runs (88 to 108 atoms): 156 to 291 s each on 16 vCPUs (AMD EPYC).", "r²SCAN relaxation, 4 runs (100 to 108 atoms): 260 to 890 s each on 16 vCPUs (AMD EPYC).", "search for the boundary's structure with the learned potential PET-OMat, 3 runs (88 to 100 atoms): 43 to 80 s each on 16 vCPUs (AMD EPYC, Intel Xeon).", "r²SCAN relaxation, 10 runs (88 to 100 atoms): 182 to 4,554 s each on 60 vCPUs (AMD EPYC, Intel Xeon)."]}